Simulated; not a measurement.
{"material": "Ge in Ti at 850 K", "family": "solutes at the grain boundaries of liners, plugs and other chip metals", "design": {"metal": "Ti", "solute": "Ge", "kelvin": 850}, "subject": "A solute's segregation to high-angle grain boundaries of a metal", "method": "The DFT code: r²SCAN with PAW at 420 eV and Gaussian smearing of 0.2 eV, extrapolated to none, with spin where the host is Co, and a starting spin on solutes that may keep one. One solute lies in a crystal of 96 to 128 atoms, or at one of three high-angle boundaries in a periodic bicrystal of 80 to 112. The learned potential PET-OMat (or PET-MAD, for Ti, and for O and F in Co, Mo and W) picks up to four sites at each, and DFT relaxes them. The boundaries' widths, the harmonic vibrations and the thermal expansion come from such a potential. White and Coghlan's isotherm combines the sites. Each energy is corrected, from DFT's stress, for the strain that the cell would release if the grain could swell or the boundary widen. The boundary's stiffness is the potential's.", "check_against_measurements": {"summary": "No usable free energy of one solute was found measured in any of these metals, so the checks are on others. On fourteen pairs in Cu, Ni, Al, Pt and Nb, the change between two solutes was 0.28 eV off, against 0.46 for predicting no change, and on ten in Fe it was 0.55 against 0.35, mostly since P and S were 1.1 and 0.7 eV too strong, with nearly every large change in the right direction. The measured values were about 0.6 of ours, so the error grows with the strength. Four pairs in hcp metals were checked, which is too few for a verdict. Ca and Y in Mg (−0.37 and −0.25 eV) were near the −0.32 and −0.27 that we derived from single boundaries' profiles (Mouhib 2024, whose own value from the peak is about −0.16, and Robson 2016). Co and Cr in Zr were too strong by 1.2 and 0.5 eV, against tracer diffusion's −0.07 and 0 (Corvalán Moya 2007), and the cause is unchecked. In an as-grown Ru film, which needn't be at equilibrium, one impurity that segregates in our calculation wasn't enriched at the boundaries (Wang and co-workers). Nothing checks the deepest site or the added volume, and the clean boundaries' energies, which the reports print, failed a check against hot metals, by threefold in W and Mo.", "properties": {"free energy of segregation to the boundaries": {"bar": "unchecked", "least_change_taken_as_resolved": "0.7 eV"}}, "failed": {"a clean boundary's energy": "an error in a change of 0.60 in the logarithm, against a bar of 0.30 and 0.50 for predicting no change"}}, "limits": "Three ordered boundaries stand for a polycrystal's. The sites fill independently, so solutes neither attract nor repel one another, beyond their own images 5 to 10 Å away. Whether the solute would dissolve or precipitate isn't tested. A site is set aside if the boundary rebuilds around it and stays so without the solute. In the small cell one grain can slide about 1 Å towards a solute. Such sites are kept, and their number is rough. A solute with no preference comes out near −0.05 eV, since the sites that are counted can make several monolayers. The boundaries in Ti, hcp Co and Au include twins or other boundaries of low energy, since some that are more general rebuild in the potential. r²SCAN in the DFT code gives hcp Co a fault of −75 mJ/m², against a measured 27 (Korner 1983), and magnetises Pd, which is held nonmagnetic here. The causes are unchecked. A solute with spin starts from one state in each cell, and no lower one is sought. In test cells of non-magnetic metals, of which only Cu's had a grain boundary, other starts lowered none by more than 0.13 eV, except Co in Au (0.7 eV). At the twist boundaries of Ti and hcp Co, the k-mesh lacks some of the cell's symmetry along its long axis, which the DFT code may warn of. The effect wasn't measured.", "values": [{"property": "volume that one dissolved atom adds", "value": -4.934, "unit": "Å³"}, {"property": "free energy of segregation to the boundaries", "value": -0.304, "unit": "eV"}, {"property": "segregation energy at the deepest site that was calculated", "value": -0.241, "unit": "eV"}], "free_energy_of_segregation_eV_by_kelvin": {"400": -0.244, "500": -0.255, "600": -0.267, "700": -0.281, "800": -0.296, "900": -0.311}, "report": "Ti is hcp here, with a = 2.935 Å, c = 4.637 Å and a bulk modulus of 118 GPa.\nIn the grain, Ge (in place of one Ti, 12 neighbours at 2.82–2.89 Å and the next at 4.16) changes the volume by -4.93 Å³, or -29% of one Ti atom's. The learned potential PET-MAD relaxed that cell, and r²SCAN relaxed it further.\nThe energy to move one Ge from the grain to each site, without vibrations, so that a negative one attracts it. The learned potential PET-MAD picked and first relaxed these sites, and r²SCAN in the DFT code relaxed them further wherever its forces asked for that. A site's number names a place in that clean boundary, and is the same for every solute in this metal. Its count can take in other sites that are nearly alike.\n  Σ13(31-40) tilt, clean 0.84 J/m² at 0 K:\n    -0.22 eV, counted as 2.0 sites/nm² (in place of one Ti, 0.1 Å from site 10, 12 neighbours at 2.68–3.14 Å and the next at 4.07)\n    -0.22 eV, counted as 2.0 sites/nm² (in place of one Ti, 1.1 Å from site 7, 10 neighbours at 2.56–2.88 Å and the next at 3.50)\n    -0.02 eV, counted as 2.0 sites/nm² (in place of one Ti, 0.1 Å from site 17, 12 neighbours at 2.69–2.95 Å and the next at 4.13)\n    +0.38 eV, counted as 2.0 sites/nm² (interstitial, 12 neighbours at 2.56–3.48 Å and the next at 3.98)\n  (10-11) twin, clean 0.12 J/m² at 0 K:\n    -0.19 eV, counted as 6.4 sites/nm² (in place of one Ti, 0.1 Å from site 2, with like sites only 2.94 Å apart, 11 neighbours at 2.65–2.92 Å and the next at 4.05)\n    -0.14 eV, counted as 25.8 sites/nm² (in place of one Ti, 0.0 Å from site 8, with like sites only 2.86 Å apart, 12 neighbours at 2.79–2.89 Å and the next at 4.18)\n    -0.11 eV, counted as 12.9 sites/nm² (in place of one Ti, 0.0 Å from site 6, with like sites only 2.94 Å apart, 12 neighbours at 2.76–2.91 Å and the next at 4.16)\n  Σ7(0001) twist, clean 0.39 J/m² at 0 K:\n    -0.24 eV, counted as 23.0 sites/nm² (in place of one Ti, 0.2 Å from site 3, with like sites only 2.95 Å apart, 12 neighbours at 2.75–2.96 Å and the next at 4.11)\n    -0.14 eV, counted as 11.5 sites/nm² (in place of one Ti, 0.1 Å from site 6, with like sites only 2.92 Å apart, 12 neighbours at 2.74–2.96 Å and the next at 4.15)\n    -0.11 eV, counted as 3.8 sites/nm² (in place of one Ti, 0.0 Å from site 7, with like sites only 2.84 Å apart, 12 neighbours at 2.81–2.92 Å and the next at 4.16)\nTo the three boundaries together, at 850 K and a quarter of a monolayer, the free energy of segregation is -0.30 eV. It would be -0.25 without the vibrations and thermal expansion, which are the learned potential's, on the structures that it relaxed.", "cells": [{"cell": "clean grain", "k_mesh": [5, 5, 4], "energy_eV": -240419.26746947475, "stress_GPa": [[-0.0823, -0.0, 0.0], [-0.0, -0.0823, 0.0], [0.0, 0.0, -0.0944]], "total_site_moment_bohr_magnetons": 0.0, "start_made_by": "the ideal lattice", "start_angstrom": {"symbols": ["Ti", "Ti", "Ti", "Ti", "Ti", "Ti", "Ti", "Ti", "Ti", "Ti", "Ti", "Ti", "Ti", "Ti", "Ti", "Ti", "Ti", "Ti", "Ti", "Ti", "Ti", "Ti", "Ti", "Ti", "Ti", "Ti", "Ti", "Ti", "Ti", "Ti", "Ti", "Ti", "Ti", "Ti", "Ti", "Ti", "Ti", "Ti", "Ti", "Ti", "Ti", "Ti", "Ti", "Ti", "Ti", "Ti", "Ti", "Ti", "Ti", "Ti", "Ti", "Ti", "Ti", "Ti", "Ti", "Ti", "Ti", "Ti", "Ti", "Ti", "Ti", "Ti", "Ti", "Ti", "Ti", "Ti", "Ti", "Ti", "Ti", "Ti", "Ti", "Ti", "Ti", "Ti", "Ti", "Ti", "Ti", "Ti", "Ti", "Ti", "Ti", "Ti", "Ti", "Ti", "Ti", "Ti", "Ti", "Ti", "Ti", "Ti", "Ti", "Ti", "Ti", "Ti", "Ti", "Ti"], "cell": [[11.7404, 0.0, 0.0], [-5.8702, 10.167485, 0.0], [0.0, 0.0, 13.9107]], "positions": [[0.0, 0.0, 0.0], [0.0, 1.694581, 2.31845], [0.0, 0.0, 4.6369], [0.0, 1.694581, 6.95535], [0.0, 0.0, 9.2738], [0.0, 1.694581, 11.59225], [-1.46755, 2.541871, 0.0], [-1.46755, 4.236452, 2.31845], [-1.46755, 2.541871, 4.6369], [-1.46755, 4.236452, 6.95535], [-1.46755, 2.541871, 9.2738], [-1.46755, 4.236452, 11.59225], [-2.9351, 5.083742, 0.0], [-2.9351, 6.778323, 2.31845], [-2.9351, 5.083742, 4.6369], [-2.9351, 6.778323, 6.95535], [-2.9351, 5.083742, 9.2738], [-2.9351, 6.778323, 11.59225], [-4.40265, 7.625613, 0.0], [-4.40265, 9.320194, 2.31845], [-4.40265, 7.625613, 4.6369], [-4.40265, 9.320194, 6.95535], [-4.40265, 7.625613, 9.2738], [-4.40265, 9.320194, 11.59225], [2.9351, 0.0, 0.0], [2.9351, 1.694581, 2.31845], [2.9351, 0.0, 4.6369], [2.9351, 1.694581, 6.95535], [2.9351, 0.0, 9.2738], [2.9351, 1.694581, 11.59225], [1.46755, 2.541871, 0.0], [1.46755, 4.236452, 2.31845], [1.46755, 2.541871, 4.6369], [1.46755, 4.236452, 6.95535], [1.46755, 2.541871, 9.2738], [1.46755, 4.236452, 11.59225], [0.0, 5.083742, 0.0], [0.0, 6.778323, 2.31845], [0.0, 5.083742, 4.6369], [0.0, 6.778323, 6.95535], [0.0, 5.083742, 9.2738], [0.0, 6.778323, 11.59225], [-1.46755, 7.625613, 0.0], [-1.46755, 9.320194, 2.31845], [-1.46755, 7.625613, 4.6369], [-1.46755, 9.320194, 6.95535], [-1.46755, 7.625613, 9.2738], [-1.46755, 9.320194, 11.59225], [5.8702, 0.0, 0.0], [5.8702, 1.694581, 2.31845], [5.8702, 0.0, 4.6369], [5.8702, 1.694581, 6.95535], [5.8702, 0.0, 9.2738], [5.8702, 1.694581, 11.59225], [4.40265, 2.541871, 0.0], [4.40265, 4.236452, 2.31845], [4.40265, 2.541871, 4.6369], [4.40265, 4.236452, 6.95535], [4.40265, 2.541871, 9.2738], [4.40265, 4.236452, 11.59225], [2.9351, 5.083742, 0.0], [2.9351, 6.778323, 2.31845], [2.9351, 5.083742, 4.6369], [2.9351, 6.778323, 6.95535], [2.9351, 5.083742, 9.2738], [2.9351, 6.778323, 11.59225], [1.46755, 7.625613, 0.0], [1.46755, 9.320194, 2.31845], [1.46755, 7.625613, 4.6369], [1.46755, 9.320194, 6.95535], [1.46755, 7.625613, 9.2738], [1.46755, 9.320194, 11.59225], [8.8053, 0.0, 0.0], [8.8053, 1.694581, 2.31845], [8.8053, 0.0, 4.6369], [8.8053, 1.694581, 6.95535], [8.8053, 0.0, 9.2738], [8.8053, 1.694581, 11.59225], [7.33775, 2.541871, 0.0], [7.33775, 4.236452, 2.31845], [7.33775, 2.541871, 4.6369], [7.33775, 4.236452, 6.95535], [7.33775, 2.541871, 9.2738], [7.33775, 4.236452, 11.59225], [5.8702, 5.083742, 0.0], [5.8702, 6.778323, 2.31845], [5.8702, 5.083742, 4.6369], [5.8702, 6.778323, 6.95535], [5.8702, 5.083742, 9.2738], [5.8702, 6.778323, 11.59225], [4.40265, 7.625613, 0.0], [4.40265, 9.320194, 2.31845], [4.40265, 7.625613, 4.6369], [4.40265, 9.320194, 6.95535], [4.40265, 7.625613, 9.2738], [4.40265, 9.320194, 11.59225]]}, "relaxed_by_dft_angstrom": {"symbols": ["Ti", "Ti", "Ti", "Ti", "Ti", "Ti", "Ti", "Ti", "Ti", "Ti", "Ti", "Ti", "Ti", "Ti", "Ti", "Ti", "Ti", "Ti", "Ti", "Ti", "Ti", "Ti", "Ti", "Ti", "Ti", "Ti", "Ti", "Ti", "Ti", "Ti", "Ti", "Ti", "Ti", "Ti", "Ti", "Ti", "Ti", "Ti", "Ti", "Ti", "Ti", "Ti", "Ti", "Ti", "Ti", "Ti", "Ti", "Ti", "Ti", "Ti", "Ti", "Ti", "Ti", "Ti", "Ti", "Ti", "Ti", "Ti", "Ti", "Ti", "Ti", "Ti", "Ti", "Ti", "Ti", "Ti", "Ti", "Ti", "Ti", "Ti", "Ti", "Ti", "Ti", "Ti", "Ti", "Ti", "Ti", "Ti", "Ti", "Ti", "Ti", "Ti", "Ti", "Ti", "Ti", "Ti", "Ti", "Ti", "Ti", "Ti", "Ti", "Ti", "Ti", "Ti", "Ti", "Ti"], "cell": [[11.7404, 0.0, 0.0], [-5.8702, 10.167485, 0.0], [0.0, 0.0, 13.9107]], "positions": [[-0.0, -0.0, -0.0], [0.0, 1.694581, 2.31845], [-0.0, -0.0, 4.6369], [0.0, 1.694581, 6.95535], [-0.0, -0.0, 9.2738], [0.0, 1.694581, 11.59225], [-1.46755, 2.541871, -0.0], [-1.46755, 4.236452, 2.31845], [-1.46755, 2.541871, 4.6369], [-1.46755, 4.236452, 6.95535], [-1.46755, 2.541871, 9.2738], [-1.46755, 4.236452, 11.59225], [-2.9351, 5.083742, -0.0], [-2.9351, 6.778323, 2.31845], [-2.9351, 5.083742, 4.6369], [-2.9351, 6.778323, 6.95535], [-2.9351, 5.083742, 9.2738], [-2.9351, 6.778323, 11.59225], [-4.40265, 7.625613, -0.0], [-4.40265, 9.320194, 2.31845], [-4.40265, 7.625613, 4.6369], [-4.40265, 9.320194, 6.95535], [-4.40265, 7.625613, 9.2738], [-4.40265, 9.320194, 11.59225], [2.9351, -0.0, -0.0], [2.9351, 1.694581, 2.31845], [2.9351, -0.0, 4.6369], [2.9351, 1.694581, 6.95535], [2.9351, -0.0, 9.2738], [2.9351, 1.694581, 11.59225], [1.46755, 2.541871, -0.0], [1.46755, 4.236452, 2.31845], [1.46755, 2.541871, 4.6369], [1.46755, 4.236452, 6.95535], [1.46755, 2.541871, 9.2738], [1.46755, 4.236452, 11.59225], [-0.0, 5.083742, -0.0], [-0.0, 6.778323, 2.31845], [-0.0, 5.083742, 4.6369], [-0.0, 6.778323, 6.95535], [-0.0, 5.083742, 9.2738], [-0.0, 6.778323, 11.59225], [-1.46755, 7.625613, -0.0], [-1.46755, 9.320194, 2.31845], [-1.46755, 7.625613, 4.6369], [-1.46755, 9.320194, 6.95535], [-1.46755, 7.625613, 9.2738], [-1.46755, 9.320194, 11.59225], [5.8702, -0.0, -0.0], [5.8702, 1.694581, 2.31845], [5.8702, -0.0, 4.6369], [5.8702, 1.694581, 6.95535], [5.8702, -0.0, 9.2738], [5.8702, 1.694581, 11.59225], [4.40265, 2.541871, -0.0], [4.40265, 4.236452, 2.31845], [4.40265, 2.541871, 4.6369], [4.40265, 4.236452, 6.95535], [4.40265, 2.541871, 9.2738], [4.40265, 4.236452, 11.59225], [2.9351, 5.083742, -0.0], [2.9351, 6.778323, 2.31845], [2.9351, 5.083742, 4.6369], [2.9351, 6.778323, 6.95535], [2.9351, 5.083742, 9.2738], [2.9351, 6.778323, 11.59225], [1.46755, 7.625613, -0.0], [1.46755, 9.320194, 2.31845], [1.46755, 7.625613, 4.6369], [1.46755, 9.320194, 6.95535], [1.46755, 7.625613, 9.2738], [1.46755, 9.320194, 11.59225], [8.8053, -0.0, -0.0], [8.8053, 1.694581, 2.31845], [8.8053, -0.0, 4.6369], [8.8053, 1.694581, 6.95535], [8.8053, -0.0, 9.2738], [8.8053, 1.694581, 11.59225], [7.33775, 2.541871, -0.0], [7.33775, 4.236452, 2.31845], [7.33775, 2.541871, 4.6369], [7.33775, 4.236452, 6.95535], [7.33775, 2.541871, 9.2738], [7.33775, 4.236452, 11.59225], [5.8702, 5.083742, -0.0], [5.8702, 6.778323, 2.31845], [5.8702, 5.083742, 4.6369], [5.8702, 6.778323, 6.95535], [5.8702, 5.083742, 9.2738], [5.8702, 6.778323, 11.59225], [4.40265, 7.625613, -0.0], [4.40265, 9.320194, 2.31845], [4.40265, 7.625613, 4.6369], [4.40265, 9.320194, 6.95535], [4.40265, 7.625613, 9.2738], [4.40265, 9.320194, 11.59225]]}}, {"cell": "grain with one Ge", "site": "in place of one Ti, 12 neighbours at 2.82–2.89 Å and the next at 4.16", "energy_from_the_grain_eV": 0.0, "k_mesh": [5, 5, 4], "energy_eV": -242219.23298825664, "stress_GPa": [[0.2959, -0.0, -0.0], [-0.0, 0.2959, -0.0], [-0.0, -0.0, 0.1965]], "total_site_moment_bohr_magnetons": 0.0, "start_made_by": "relaxation in the learned potential PET-MAD", "start_angstrom": {"symbols": ["Ge", "Ti", "Ti", "Ti", "Ti", "Ti", "Ti", "Ti", "Ti", "Ti", "Ti", "Ti", "Ti", "Ti", "Ti", "Ti", "Ti", "Ti", "Ti", "Ti", "Ti", "Ti", "Ti", "Ti", "Ti", "Ti", "Ti", "Ti", "Ti", "Ti", "Ti", "Ti", "Ti", "Ti", "Ti", "Ti", "Ti", "Ti", "Ti", "Ti", "Ti", "Ti", "Ti", "Ti", "Ti", "Ti", "Ti", "Ti", "Ti", "Ti", "Ti", "Ti", "Ti", "Ti", "Ti", "Ti", "Ti", "Ti", "Ti", "Ti", "Ti", "Ti", "Ti", "Ti", "Ti", "Ti", "Ti", "Ti", "Ti", "Ti", "Ti", "Ti", "Ti", "Ti", "Ti", "Ti", "Ti", "Ti", "Ti", "Ti", "Ti", "Ti", "Ti", "Ti", "Ti", "Ti", "Ti", "Ti", "Ti", "Ti", "Ti", "Ti", "Ti", "Ti", "Ti", "Ti"], "cell": [[11.7404, 0.0, 0.0], [-5.8702, 10.167485, 0.0], [0.0, 0.0, 13.9107]], "positions": [[0.000944, 0.003896, 0.004883], [0.000944, 1.658326, 2.283726], [0.000944, 0.003896, 4.598647], [0.000944, 1.695172, 6.960233], [0.000944, 0.003896, 9.321819], [0.000944, 1.658326, 11.63674], [-1.488343, 2.486941, 0.004883], [-1.45888, 4.223484, 2.314041], [-1.455915, 2.544862, 4.635021], [-1.46638, 4.240387, 6.960233], [-1.455915, 2.544862, 9.285445], [-1.45888, 4.223484, 11.606425], [-2.925917, 5.092395, 0.004883], [-2.944897, 6.797343, 2.314041], [-2.935385, 5.086929, 4.633315], [-2.934009, 6.782396, 6.960233], [-2.935385, 5.086929, 9.287151], [-2.944897, 6.797343, 11.606425], [-4.46352, 7.640098, 0.004883], [-4.436478, 9.344166, 2.283726], [-4.397144, 7.639221, 4.635021], [-4.404568, 9.325743, 6.960233], [-4.397144, 7.639221, 9.285445], [-4.436478, 9.344166, 11.63674], [2.895967, 0.052134, 0.004883], [2.969959, 1.718058, 2.354821], [2.929915, -0.00491, 4.635021], [2.930588, 1.695327, 6.960233], [2.929915, -0.00491, 9.285445], [2.969959, 1.718058, 11.565645], [1.490231, 2.486941, 0.004883], [1.460768, 4.223484, 2.314041], [1.457804, 2.544862, 4.635021], [1.468268, 4.240387, 6.960233], [1.457804, 2.544862, 9.285445], [1.460768, 4.223484, 11.606425], [0.000944, 5.046786, 0.004883], [0.000944, 6.782219, 2.296795], [0.000944, 5.091911, 4.633849], [0.000944, 6.782219, 6.960233], [0.000944, 5.091911, 9.286617], [0.000944, 6.782219, 11.623671], [-1.501985, 7.649936, 0.004883], [-1.485074, 9.325831, 2.314041], [-1.462906, 7.627374, 4.633849], [-1.466685, 9.323875, 6.960233], [-1.462906, 7.627374, 9.286617], [-1.485074, 9.325831, 11.606425], [5.871144, -0.005617, 0.004883], [5.871144, 1.700247, 2.318488], [5.871144, 0.005315, 4.633315], [5.871144, 1.693816, 6.960233], [5.871144, 0.005315, 9.287151], [5.871144, 1.700247, 11.601978], [4.388033, 2.536783, 0.004883], [4.405127, 4.239463, 2.318488], [4.408372, 2.548526, 4.653248], [4.399558, 4.242679, 6.960233], [4.408372, 2.548526, 9.267218], [4.405127, 4.239463, 11.601978], [2.927805, 5.092395, 0.004883], [2.946786, 6.797343, 2.314041], [2.937273, 5.086929, 4.633315], [2.935897, 6.782396, 6.960233], [2.937273, 5.086929, 9.287151], [2.946786, 6.797343, 11.606425], [1.503873, 7.649936, 0.004883], [1.486962, 9.325831, 2.314041], [1.464794, 7.627374, 4.633849], [1.468574, 9.323875, 6.960233], [1.464794, 7.627374, 9.286617], [1.486962, 9.325831, 11.606425], [8.846321, 0.052134, 0.004883], [8.772329, 1.718058, 2.354821], [8.812373, -0.00491, 4.635021], [8.8117, 1.695327, 6.960233], [8.812373, -0.00491, 9.285445], [8.772329, 1.718058, 11.565645], [7.354255, 2.536783, 0.004883], [7.337161, 4.239463, 2.318488], [7.333916, 2.548526, 4.653248], [7.342731, 4.242679, 6.960233], [7.333916, 2.548526, 9.267218], [7.337161, 4.239463, 11.601978], [5.871144, 5.105606, 0.004883], [5.871144, 6.743057, 2.354821], [5.871144, 5.082121, 4.653248], [5.871144, 6.78852, 6.960233], [5.871144, 5.082121, 9.267218], [5.871144, 6.743057, 11.565645], [4.465408, 7.640098, 0.004883], [4.438366, 9.344166, 2.283726], [4.399033, 7.639221, 4.635021], [4.406457, 9.325743, 6.960233], [4.399033, 7.639221, 9.285445], [4.438366, 9.344166, 11.63674]]}, "relaxed_by_dft_angstrom": {"symbols": ["Ge", "Ti", "Ti", "Ti", "Ti", "Ti", "Ti", "Ti", "Ti", "Ti", "Ti", "Ti", "Ti", "Ti", "Ti", "Ti", "Ti", "Ti", "Ti", "Ti", "Ti", "Ti", "Ti", "Ti", "Ti", "Ti", "Ti", "Ti", "Ti", "Ti", "Ti", "Ti", "Ti", "Ti", "Ti", "Ti", "Ti", "Ti", "Ti", "Ti", "Ti", "Ti", "Ti", "Ti", "Ti", "Ti", "Ti", "Ti", "Ti", "Ti", "Ti", "Ti", "Ti", "Ti", "Ti", "Ti", "Ti", "Ti", "Ti", "Ti", "Ti", "Ti", "Ti", "Ti", "Ti", "Ti", "Ti", "Ti", "Ti", "Ti", "Ti", "Ti", "Ti", "Ti", "Ti", "Ti", "Ti", "Ti", "Ti", "Ti", "Ti", "Ti", "Ti", "Ti", "Ti", "Ti", "Ti", "Ti", "Ti", "Ti", "Ti", "Ti", "Ti", "Ti", "Ti", "Ti"], "cell": [[11.7404, 0.0, 0.0], [-5.8702, 10.167485, 0.0], [0.0, 0.0, 13.9107]], "positions": [[0.000944, 0.003896, 0.004883], [0.000944, 1.650243, 2.298786], [0.000944, 0.003896, 4.621273], [0.000944, 1.703842, 6.960233], [0.000944, 0.003896, 9.299193], [0.000944, 1.650243, 11.62168], [-1.472929, 2.490718, 0.004883], [-1.460722, 4.225957, 2.314599], [-1.454764, 2.544921, 4.632339], [-1.47137, 4.242262, 6.960233], [-1.454764, 2.544921, 9.288127], [-1.460722, 4.225957, 11.605867], [-2.936698, 5.086171, 0.004883], [-2.943677, 6.79451, 2.314599], [-2.935682, 5.086757, 4.630146], [-2.93488, 6.777136, 6.960233], [-2.935682, 5.086757, 9.29032], [-2.943677, 6.79451, 11.605867], [-4.452542, 7.651558, 0.004883], [-4.443478, 9.348208, 2.298786], [-4.396518, 7.640188, 4.632339], [-4.397059, 9.321408, 6.960233], [-4.396518, 7.640188, 9.288127], [-4.443478, 9.348208, 11.62168], [2.891531, 0.036897, 0.004883], [2.978125, 1.722772, 2.352883], [2.929391, -0.005936, 4.632339], [2.921395, 1.690019, 6.960233], [2.929391, -0.005936, 9.288127], [2.978125, 1.722772, 11.567583], [1.474817, 2.490718, 0.004883], [1.462611, 4.225957, 2.314599], [1.456653, 2.544921, 4.632339], [1.473258, 4.242262, 6.960233], [1.456653, 2.544921, 9.288127], [1.462611, 4.225957, 11.605867], [0.000944, 5.071121, 0.004883], [0.000944, 6.782219, 2.302787], [0.000944, 5.093475, 4.63868], [0.000944, 6.782219, 6.960233], [0.000944, 5.093475, 9.281786], [0.000944, 6.782219, 11.617679], [-1.48091, 7.637768, 0.004883], [-1.482011, 9.326191, 2.314599], [-1.461551, 7.626591, 4.63868], [-1.462566, 9.327259, 6.960233], [-1.461551, 7.626591, 9.281786], [-1.482011, 9.326191, 11.605867], [5.871144, 0.006832, 0.004883], [5.871144, 1.711169, 2.327217], [5.871144, 0.005659, 4.630146], [5.871144, 1.690183, 6.960233], [5.871144, 0.005659, 9.29032], [5.871144, 1.711169, 11.593249], [4.409313, 2.549069, 0.004883], [4.414585, 4.234002, 2.327217], [4.408056, 2.548344, 4.657089], [4.396411, 4.244495, 6.960233], [4.408056, 2.548344, 9.263377], [4.414585, 4.234002, 11.593249], [2.938587, 5.086171, 0.004883], [2.945565, 6.79451, 2.314599], [2.937571, 5.086757, 4.630146], [2.936768, 6.777136, 6.960233], [2.937571, 5.086757, 9.29032], [2.945565, 6.79451, 11.605867], [1.482799, 7.637768, 0.004883], [1.483899, 9.326191, 2.314599], [1.463439, 7.626591, 4.63868], [1.464454, 9.327259, 6.960233], [1.463439, 7.626591, 9.281786], [1.483899, 9.326191, 11.605867], [8.850757, 0.036897, 0.004883], [8.764163, 1.722772, 2.352883], [8.812898, -0.005936, 4.632339], [8.820894, 1.690019, 6.960233], [8.812898, -0.005936, 9.288127], [8.764163, 1.722772, 11.567583], [7.332975, 2.549069, 0.004883], [7.327703, 4.234002, 2.327217], [7.334232, 2.548344, 4.657089], [7.345877, 4.244495, 6.960233], [7.334232, 2.548344, 9.263377], [7.327703, 4.234002, 11.593249], [5.871144, 5.081035, 0.004883], [5.871144, 6.733628, 2.352883], [5.871144, 5.082486, 4.657089], [5.871144, 6.799135, 6.960233], [5.871144, 5.082486, 9.263377], [5.871144, 6.733628, 11.567583], [4.45443, 7.651558, 0.004883], [4.445366, 9.348208, 2.298786], [4.398406, 7.640188, 4.632339], [4.398947, 9.321408, 6.960233], [4.398406, 7.640188, 9.288127], [4.445366, 9.348208, 11.62168]]}}, {"cell": "clean Σ13(31-40) tilt boundary", "k_mesh": [4, 3, 2], "energy_eV": -280478.9120762817, "stress_GPa": [[-3.136, -0.0759, -0.1435], [-0.0759, -0.3206, -0.0244], [-0.1435, -0.0244, -0.8672]], "total_site_moment_bohr_magnetons": 0.0, "start_made_by": "relaxation in the learned potential PET-MAD", "start_angstrom": {"symbols": ["Ti", "Ti", "Ti", "Ti", "Ti", "Ti", "Ti", "Ti", "Ti", "Ti", "Ti", "Ti", "Ti", "Ti", "Ti", "Ti", "Ti", "Ti", "Ti", "Ti", "Ti", "Ti", "Ti", "Ti", "Ti", "Ti", "Ti", "Ti", "Ti", "Ti", "Ti", "Ti", "Ti", "Ti", "Ti", "Ti", "Ti", "Ti", "Ti", "Ti", "Ti", "Ti", "Ti", "Ti", "Ti", "Ti", "Ti", "Ti", "Ti", "Ti", "Ti", "Ti", "Ti", "Ti", "Ti", "Ti", "Ti", "Ti", "Ti", "Ti", "Ti", "Ti", "Ti", "Ti", "Ti", "Ti", "Ti", "Ti", "Ti", "Ti", "Ti", "Ti", "Ti", "Ti", "Ti", "Ti", "Ti", "Ti", "Ti", "Ti", "Ti", "Ti", "Ti", "Ti", "Ti", "Ti", "Ti", "Ti", "Ti", "Ti", "Ti", "Ti", "Ti", "Ti", "Ti", "Ti", "Ti", "Ti", "Ti", "Ti", "Ti", "Ti", "Ti", "Ti", "Ti", "Ti", "Ti", "Ti", "Ti", "Ti", "Ti", "Ti"], "cell": [[9.2738, 0.0, 0.0], [0.0, 10.582654, 0.0], [2.086605, -4.938572, 19.524311]], "positions": [[8.28454, 0.054344, 15.128377], [10.50137, 6.194177, 14.885966], [7.538523, 2.852863, 15.818952], [10.363365, -1.494287, 15.483573], [8.005874, 5.680644, 16.382661], [10.213457, 1.228113, 16.4364], [7.984972, -2.030272, 17.153544], [10.044853, 4.093215, 16.814181], [7.900077, 0.761094, 18.014877], [10.309619, -3.689929, 17.655989], [7.80404, 3.67524, 18.53224], [10.24223, -0.876169, 18.376243], [7.956606, -4.107916, 19.294708], [10.191912, 2.090138, 19.084585], [1.199149, 3.616692, 0.462917], [3.434455, 9.814746, 0.252795], [1.148831, 6.582999, 1.17126], [3.587021, 2.03159, 1.015263], [1.081442, 9.396759, 1.891513], [3.490984, 4.945736, 1.532626], [1.346208, 1.613615, 2.733321], [3.40609, 7.737102, 2.393959], [1.177604, 4.478717, 3.111103], [3.385187, 0.026186, 3.164842], [1.027696, 7.201117, 4.06393], [3.852539, 2.853967, 3.72855], [0.889691, -0.487348, 4.661536], [3.106521, 5.652486, 4.419126], [9.22433, 2.667513, 14.161333], [3.19349, -2.632634, 14.402546], [8.777668, 5.357126, 13.477312], [1.925109, 0.89383, 13.749151], [9.54044, -2.452385, 12.815077], [2.073404, 3.833525, 13.125368], [9.078475, 0.382243, 12.218897], [2.203842, 6.518549, 12.106542], [9.113709, 3.333952, 11.418415], [2.378839, -1.214925, 11.834881], [9.151986, 6.068601, 10.530876], [2.144233, 1.670867, 11.042547], [9.231581, -1.655996, 10.125378], [2.240914, 4.457767, 10.149531], [9.150147, 1.249063, 9.397972], [2.15948, 7.362826, 9.422124], [9.246828, 4.035963, 8.504955], [2.239075, -0.361771, 9.016626], [9.012222, 6.921755, 7.712621], [2.277352, 2.372878, 8.129088], [9.187219, -0.811719, 7.44096], [2.312587, 5.324586, 7.328606], [9.317657, 1.873305, 6.422135], [1.850622, 8.159215, 6.732426], [9.465952, 4.813, 5.798351], [2.613393, 0.349703, 6.07019], [8.197571, 8.339464, 5.144956], [2.166732, 3.039317, 5.38617], [3.64764, 0.054344, 15.128377], [5.86447, 6.194177, 14.885966], [2.901623, 2.852863, 15.818952], [5.726465, -1.494287, 15.483573], [3.368974, 5.680644, 16.382661], [5.576557, 1.228113, 16.4364], [3.348072, -2.030272, 17.153544], [5.407953, 4.093215, 16.814181], [3.263177, 0.761094, 18.014877], [5.672719, -3.689929, 17.655989], [3.16714, 3.67524, 18.53224], [5.60533, -0.876169, 18.376243], [3.319706, -4.107916, 19.294708], [5.555012, 2.090138, 19.084585], [5.836049, 3.616692, 0.462917], [8.071355, 9.814746, 0.252795], [5.785731, 6.582999, 1.17126], [8.223921, 2.03159, 1.015263], [5.718342, 9.396759, 1.891513], [8.127884, 4.945736, 1.532626], [5.983108, 1.613615, 2.733321], [8.04299, 7.737102, 2.393959], [5.814504, 4.478717, 3.111103], [8.022087, 0.026186, 3.164842], [5.664596, 7.201117, 4.06393], [8.489439, 2.853967, 3.72855], [5.526591, -0.487348, 4.661536], [7.743421, 5.652486, 4.419126], [4.58743, 2.667513, 14.161333], [7.83039, -2.632634, 14.402546], [4.140768, 5.357126, 13.477312], [6.562009, 0.89383, 13.749151], [4.90354, -2.452385, 12.815077], [6.710304, 3.833525, 13.125368], [4.441575, 0.382243, 12.218897], [6.840742, 6.518549, 12.106542], [4.476809, 3.333952, 11.418415], [7.015739, -1.214925, 11.834881], [4.515086, 6.068601, 10.530876], [6.781133, 1.670867, 11.042547], [4.594681, -1.655996, 10.125378], [6.877814, 4.457767, 10.149531], [4.513247, 1.249063, 9.397972], [6.79638, 7.362826, 9.422124], [4.609928, 4.035963, 8.504955], [6.875975, -0.361771, 9.016626], [4.375322, 6.921755, 7.712621], [6.914252, 2.372878, 8.129088], [4.550319, -0.811719, 7.44096], [6.949487, 5.324586, 7.328606], [4.680757, 1.873305, 6.422135], [6.487522, 8.159215, 6.732426], [4.829052, 4.813, 5.798351], [7.250293, 0.349703, 6.07019], [3.560671, 8.339464, 5.144956], [6.803632, 3.039317, 5.38617]]}, "relaxed_by_dft_angstrom": {"symbols": ["Ti", "Ti", "Ti", "Ti", "Ti", "Ti", "Ti", "Ti", "Ti", "Ti", "Ti", "Ti", "Ti", "Ti", "Ti", "Ti", "Ti", "Ti", "Ti", "Ti", "Ti", "Ti", "Ti", "Ti", "Ti", "Ti", "Ti", "Ti", "Ti", "Ti", "Ti", "Ti", "Ti", "Ti", "Ti", "Ti", "Ti", "Ti", "Ti", "Ti", "Ti", "Ti", "Ti", "Ti", "Ti", "Ti", "Ti", "Ti", "Ti", "Ti", "Ti", "Ti", "Ti", "Ti", "Ti", "Ti", "Ti", "Ti", "Ti", "Ti", "Ti", "Ti", "Ti", "Ti", "Ti", "Ti", "Ti", "Ti", "Ti", "Ti", "Ti", "Ti", "Ti", "Ti", "Ti", "Ti", "Ti", "Ti", "Ti", "Ti", "Ti", "Ti", "Ti", "Ti", "Ti", "Ti", "Ti", "Ti", "Ti", "Ti", "Ti", "Ti", "Ti", "Ti", "Ti", "Ti", "Ti", "Ti", "Ti", "Ti", "Ti", "Ti", "Ti", "Ti", "Ti", "Ti", "Ti", "Ti", "Ti", "Ti", "Ti", "Ti"], "cell": [[9.2738, 0.0, 0.0], [0.0, 10.582654, 0.0], [2.086605, -4.938572, 19.524311]], "positions": [[8.266245, -0.003844, 15.125327], [10.488684, 6.119645, 14.911225], [7.601742, 2.863128, 15.837667], [10.343627, -1.551484, 15.533203], [7.991599, 5.681297, 16.443662], [10.244124, 1.194685, 16.413109], [7.950306, -2.040427, 17.19225], [10.093816, 4.073308, 16.882448], [7.910004, 0.767075, 17.980974], [10.285554, -3.683872, 17.661337], [7.833141, 3.657098, 18.557568], [10.222191, -0.878294, 18.394464], [7.947344, -4.088056, 19.29952], [10.214422, 2.043683, 19.083473], [1.176639, 3.663147, 0.464029], [3.443718, 9.794886, 0.247982], [1.16887, 6.585124, 1.153038], [3.55792, 2.049732, 0.989935], [1.105507, 9.390702, 1.886165], [3.481057, 4.939755, 1.566528], [1.297245, 1.633522, 2.665054], [3.440755, 7.747257, 2.355253], [1.146937, 4.512145, 3.134393], [3.399462, 0.025533, 3.103841], [1.047434, 7.258314, 4.0143], [3.789319, 2.843702, 3.709835], [0.902377, -0.412815, 4.636277], [3.124816, 5.710673, 4.422176], [9.23041, 2.62554, 14.116963], [3.206888, -2.692462, 14.452464], [8.82481, 5.311663, 13.444288], [1.936064, 0.812288, 13.72427], [9.512648, -2.419723, 12.813399], [2.11737, 3.764682, 13.100728], [9.10428, 0.410212, 12.159538], [2.169004, 6.491472, 12.125931], [9.143169, 3.333716, 11.389454], [2.366476, -1.235673, 11.780823], [9.128286, 6.096689, 10.534258], [2.159727, 1.670412, 11.020416], [9.245279, -1.649528, 10.119512], [2.241889, 4.450624, 10.15898], [9.149172, 1.256206, 9.388523], [2.145783, 7.356358, 9.427991], [9.231334, 4.036418, 8.527087], [2.262776, -0.389859, 9.013244], [9.024585, 6.942502, 7.76668], [2.247892, 2.373114, 8.158049], [9.222057, -0.784643, 7.421572], [2.286781, 5.296618, 7.387965], [9.273691, 1.942148, 6.446775], [1.878413, 8.126553, 6.734103], [9.454997, 4.894541, 5.823233], [2.566251, 0.395167, 6.103214], [8.184173, 8.399292, 5.095038], [2.160651, 3.08129, 5.43054], [3.629345, -0.003844, 15.125327], [5.851784, 6.119645, 14.911225], [2.964842, 2.863128, 15.837667], [5.706727, -1.551484, 15.533203], [3.354699, 5.681297, 16.443662], [5.607224, 1.194685, 16.413109], [3.313406, -2.040427, 17.19225], [5.456916, 4.073308, 16.882448], [3.273104, 0.767075, 17.980974], [5.648654, -3.683872, 17.661337], [3.196241, 3.657098, 18.557568], [5.585291, -0.878294, 18.394464], [3.310444, -4.088056, 19.29952], [5.577522, 2.043683, 19.083473], [5.813539, 3.663147, 0.464029], [8.080618, 9.794886, 0.247982], [5.80577, 6.585124, 1.153038], [8.19482, 2.049732, 0.989935], [5.742407, 9.390702, 1.886165], [8.117957, 4.939755, 1.566528], [5.934145, 1.633522, 2.665054], [8.077655, 7.747257, 2.355253], [5.783837, 4.512145, 3.134393], [8.036362, 0.025533, 3.103841], [5.684334, 7.258314, 4.0143], [8.426219, 2.843702, 3.709835], [5.539277, -0.412815, 4.636277], [7.761716, 5.710673, 4.422176], [4.59351, 2.62554, 14.116963], [7.843788, -2.692462, 14.452464], [4.18791, 5.311663, 13.444288], [6.572964, 0.812288, 13.72427], [4.875748, -2.419723, 12.813399], [6.75427, 3.764682, 13.100728], [4.46738, 0.410212, 12.159538], [6.805904, 6.491472, 12.125931], [4.506269, 3.333716, 11.389454], [7.003376, -1.235673, 11.780823], [4.491386, 6.096689, 10.534258], [6.796627, 1.670412, 11.020416], [4.608379, -1.649528, 10.119512], [6.878789, 4.450624, 10.15898], [4.512272, 1.256206, 9.388523], [6.782683, 7.356358, 9.427991], [4.594434, 4.036418, 8.527087], [6.899676, -0.389859, 9.013244], [4.387685, 6.942502, 7.76668], [6.884792, 2.373114, 8.158049], [4.585157, -0.784643, 7.421572], [6.923681, 5.296618, 7.387965], [4.636791, 1.942148, 6.446775], [6.515313, 8.126553, 6.734103], [4.818097, 4.894541, 5.823233], [7.203151, 0.395167, 6.103214], [3.547273, 8.399292, 5.095038], [6.797551, 3.08129, 5.43054]]}}, {"cell": "Σ13(31-40) tilt boundary with one Ge", "site": "in place of one Ti, 0.1 Å from site 10, 12 neighbours at 2.68–3.14 Å and the next at 4.07", "energy_from_the_grain_eV": -0.219, "k_mesh": [4, 3, 2], "energy_eV": -282279.0871516223, "stress_GPa": [[-2.9803, -0.1629, -0.2046], [-0.1629, -0.2662, -0.1468], [-0.2046, -0.1468, -0.286]], "total_site_moment_bohr_magnetons": 0.0, "start_made_by": "relaxation in the learned potential PET-MAD", "start_angstrom": {"symbols": ["Ti", "Ti", "Ti", "Ti", "Ti", "Ti", "Ti", "Ti", "Ti", "Ti", "Ti", "Ti", "Ti", "Ti", "Ti", "Ti", "Ti", "Ti", "Ti", "Ti", "Ti", "Ti", "Ge", "Ti", "Ti", "Ti", "Ti", "Ti", "Ti", "Ti", "Ti", "Ti", "Ti", "Ti", "Ti", "Ti", "Ti", "Ti", "Ti", "Ti", "Ti", "Ti", "Ti", "Ti", "Ti", "Ti", "Ti", "Ti", "Ti", "Ti", "Ti", "Ti", "Ti", "Ti", "Ti", "Ti", "Ti", "Ti", "Ti", "Ti", "Ti", "Ti", "Ti", "Ti", "Ti", "Ti", "Ti", "Ti", "Ti", "Ti", "Ti", "Ti", "Ti", "Ti", "Ti", "Ti", "Ti", "Ti", "Ti", "Ti", "Ti", "Ti", "Ti", "Ti", "Ti", "Ti", "Ti", "Ti", "Ti", "Ti", "Ti", "Ti", "Ti", "Ti", "Ti", "Ti", "Ti", "Ti", "Ti", "Ti", "Ti", "Ti", "Ti", "Ti", "Ti", "Ti", "Ti", "Ti", "Ti", "Ti", "Ti", "Ti"], "cell": [[9.2738, 0.0, 0.0], [0.0, 10.582654, 0.0], [2.086605, -4.938572, 19.524311]], "positions": [[8.281719, -0.016895, 15.124791], [10.494713, 6.083683, 14.903599], [7.590354, 2.839787, 15.832472], [10.340526, -1.571203, 15.567045], [7.986898, 5.660027, 16.446215], [10.260243, 1.161336, 16.446833], [7.940323, -2.041992, 17.234089], [10.088596, 4.037254, 16.893994], [7.905517, 0.754589, 17.987847], [10.289652, -3.692643, 17.636559], [7.830594, 3.607628, 18.577467], [10.222092, -0.897191, 18.454686], [7.942931, -4.11512, 19.241452], [10.222124, 1.994049, 19.126143], [1.15981, 3.629979, 0.591757], [3.434352, 9.78244, 0.219685], [1.174385, 6.569781, 1.261017], [3.586474, 1.992118, 0.953584], [1.10618, 9.396764, 1.89505], [3.453371, 4.935134, 1.655293], [1.299728, 1.714223, 2.652563], [3.487958, 7.828747, 2.35843], [1.137423, 4.541005, 3.21845], [3.383568, 0.076219, 3.094242], [1.07014, 7.255919, 3.978443], [3.784139, 2.869816, 3.666643], [0.909954, -0.380163, 4.618473], [3.172033, 5.800835, 4.400732], [9.231297, 2.60921, 14.124568], [3.212337, -2.719379, 14.493341], [8.822593, 5.301049, 13.444344], [1.929017, 0.786124, 13.743941], [9.513511, -2.420383, 12.825792], [2.118414, 3.739434, 13.098484], [9.105195, 0.41311, 12.155571], [2.174081, 6.480537, 12.129237], [9.14634, 3.337216, 11.382515], [2.371722, -1.248166, 11.785415], [9.132658, 6.106287, 10.52993], [2.162814, 1.664524, 11.025122], [9.249941, -1.638873, 10.122288], [2.246587, 4.451476, 10.152231], [9.155549, 1.273357, 9.381589], [2.150609, 7.364389, 9.416867], [9.238108, 4.053005, 8.506979], [2.26955, -0.385112, 9.008877], [9.038185, 6.951696, 7.748424], [2.254149, 2.394339, 8.138355], [9.230235, -0.763543, 7.41632], [2.293628, 5.315077, 7.36472], [9.280529, 1.965907, 6.426134], [1.87457, 8.146014, 6.704804], [9.462219, 4.889443, 5.80052], [2.556529, 0.449607, 6.090862], [8.225704, 8.418218, 5.097128], [2.157364, 3.149433, 5.413708], [3.632164, -0.015582, 15.142167], [5.846793, 6.095568, 14.903884], [2.964719, 2.836428, 15.847948], [5.705742, -1.553367, 15.568154], [3.344864, 5.653782, 16.473885], [5.580008, 1.181503, 16.454877], [3.305868, -2.034897, 17.252583], [5.460299, 4.055006, 16.896653], [3.268088, 0.732293, 18.067111], [5.636045, -3.685818, 17.634121], [3.200739, 3.599852, 18.584946], [5.568418, -0.888114, 18.459184], [3.309796, -4.085912, 19.325415], [5.568283, 2.001237, 19.127996], [5.802901, 3.690115, 0.508899], [8.084218, 9.766802, 0.199953], [5.806083, 6.570316, 1.178198], [8.143201, 1.968021, 0.956979], [5.74386, 9.466037, 1.853368], [8.133565, 4.911387, 1.644688], [5.941168, 1.665465, 2.690815], [8.053798, 7.806172, 2.347757], [5.783027, 4.552079, 3.165173], [8.034195, 0.037456, 3.094945], [5.702192, 7.309236, 4.038869], [8.416168, 2.830343, 3.655235], [5.538402, -0.383513, 4.610054], [7.795155, 5.758933, 4.400708], [4.594543, 2.611733, 14.125964], [7.843013, -2.711499, 14.481187], [4.179716, 5.302875, 13.452346], [6.565478, 0.793743, 13.745525], [4.873493, -2.417947, 12.829332], [6.753269, 3.746255, 13.096701], [4.46813, 0.416546, 12.15944], [6.806974, 6.483301, 12.127413], [4.50887, 3.344825, 11.378817], [7.006783, -1.246092, 11.791802], [4.494881, 6.108735, 10.523404], [6.798563, 1.667418, 11.023407], [4.613539, -1.636234, 10.119368], [6.885435, 4.452047, 10.154786], [4.514298, 1.274802, 9.382692], [6.789258, 7.360649, 9.420948], [4.602476, 4.063169, 8.513143], [6.907416, -0.3782, 9.017677], [4.387562, 6.981727, 7.739487], [6.883565, 2.37983, 8.14713], [4.602022, -0.741848, 7.414267], [6.942277, 5.325387, 7.368338], [4.632032, 1.973367, 6.408422], [6.533135, 8.160835, 6.733262], [4.817869, 4.913453, 5.825051], [7.208626, 0.425415, 6.08261], [3.546616, 8.461281, 5.084923], [6.819673, 3.127959, 5.439606]]}, "relaxed_by_dft_angstrom": {"symbols": ["Ti", "Ti", "Ti", "Ti", "Ti", "Ti", "Ti", "Ti", "Ti", "Ti", "Ti", "Ti", "Ti", "Ti", "Ti", "Ti", "Ti", "Ti", "Ti", "Ti", "Ti", "Ti", "Ge", "Ti", "Ti", "Ti", "Ti", "Ti", "Ti", "Ti", "Ti", "Ti", "Ti", "Ti", "Ti", "Ti", "Ti", "Ti", "Ti", "Ti", "Ti", "Ti", "Ti", "Ti", "Ti", "Ti", "Ti", "Ti", "Ti", "Ti", "Ti", "Ti", "Ti", "Ti", "Ti", "Ti", "Ti", "Ti", "Ti", "Ti", "Ti", "Ti", "Ti", "Ti", "Ti", "Ti", "Ti", "Ti", "Ti", "Ti", "Ti", "Ti", "Ti", "Ti", "Ti", "Ti", "Ti", "Ti", "Ti", "Ti", "Ti", "Ti", "Ti", "Ti", "Ti", "Ti", "Ti", "Ti", "Ti", "Ti", "Ti", "Ti", "Ti", "Ti", "Ti", "Ti", "Ti", "Ti", "Ti", "Ti", "Ti", "Ti", "Ti", "Ti", "Ti", "Ti", "Ti", "Ti", "Ti", "Ti", "Ti", "Ti"], "cell": [[9.2738, 0.0, 0.0], [0.0, 10.582654, 0.0], [2.086605, -4.938572, 19.524311]], "positions": [[8.285476, -0.014452, 15.11802], [10.500879, 6.088633, 14.901965], [7.590254, 2.839358, 15.839349], [10.335539, -1.568972, 15.56217], [7.986072, 5.662246, 16.439762], [10.257552, 1.164852, 16.450789], [7.934978, -2.033227, 17.230277], [10.088388, 4.041508, 16.885015], [7.903847, 0.758243, 17.992605], [10.279426, -3.699677, 17.63856], [7.834319, 3.630997, 18.573753], [10.213184, -0.899222, 18.436884], [7.935022, -4.106811, 19.264964], [10.218087, 2.008339, 19.124092], [1.154119, 3.621128, 0.565745], [3.43374, 9.791627, 0.224189], [1.17014, 6.592221, 1.251805], [3.573391, 2.007701, 0.949094], [1.093422, 9.41374, 1.898924], [3.448439, 4.972605, 1.657386], [1.297318, 1.695802, 2.664204], [3.479467, 7.822742, 2.369587], [1.139753, 4.525121, 3.192396], [3.388028, 0.070108, 3.088987], [1.070492, 7.232324, 3.971267], [3.763765, 2.872682, 3.67282], [0.912597, -0.390059, 4.622107], [3.173393, 5.784382, 4.421928], [9.231459, 2.6108, 14.125883], [3.214391, -2.713732, 14.49225], [8.825549, 5.303861, 13.446778], [1.927296, 0.794511, 13.745838], [9.512283, -2.418121, 12.824322], [2.121654, 3.748461, 13.101685], [9.111581, 0.420052, 12.152506], [2.175001, 6.483622, 12.130547], [9.15218, 3.343288, 11.386475], [2.371892, -1.23959, 11.78506], [9.139926, 6.106416, 10.527044], [2.172444, 1.673361, 11.018743], [9.248852, -1.642865, 10.120974], [2.249748, 4.455176, 10.150006], [9.162609, 1.273818, 9.381065], [2.158052, 7.36711, 9.419784], [9.237088, 4.04331, 8.515704], [2.271094, -0.383504, 9.008371], [9.047786, 6.945425, 7.753255], [2.270734, 2.387388, 8.13807], [9.238095, -0.770745, 7.419003], [2.287271, 5.299556, 7.37921], [9.282092, 1.954585, 6.452937], [1.875423, 8.144124, 6.697883], [9.472545, 4.88422, 5.767673], [2.564032, 0.440894, 6.078668], [8.237462, 8.404432, 5.104372], [2.145035, 3.152075, 5.373257], [3.632597, -0.017872, 15.142413], [5.854654, 6.095612, 14.90253], [2.964449, 2.841385, 15.85415], [5.703749, -1.555919, 15.558342], [3.346124, 5.659032, 16.465644], [5.582557, 1.176207, 16.454106], [3.305661, -2.033429, 17.233562], [5.458314, 4.051771, 16.891717], [3.264852, 0.740789, 18.064816], [5.640548, -3.692112, 17.639013], [3.191159, 3.627469, 18.572028], [5.564882, -0.878235, 18.446912], [3.300681, -4.096733, 19.302466], [5.572129, 2.030995, 19.122661], [5.782522, 3.692983, 0.511085], [8.073247, 9.779023, 0.226499], [5.809666, 6.566568, 1.180902], [8.141918, 1.985784, 0.965288], [5.732031, 9.450126, 1.86203], [8.117905, 4.896128, 1.635454], [5.925748, 1.661288, 2.689499], [8.047708, 7.807299, 2.351845], [5.776662, 4.541963, 3.15258], [8.019721, 0.027403, 3.102308], [5.705665, 7.287587, 4.059671], [8.407322, 2.821174, 3.67218], [5.54225, -0.39712, 4.615309], [7.800588, 5.742548, 4.402775], [4.594044, 2.609613, 14.126583], [7.84569, -2.70888, 14.479973], [4.184588, 5.304617, 13.452821], [6.562465, 0.796016, 13.749148], [4.872804, -2.41898, 12.82433], [6.757159, 3.751486, 13.101838], [4.474895, 0.420691, 12.161174], [6.811212, 6.485009, 12.127351], [4.513193, 3.348523, 11.383669], [7.008419, -1.239014, 11.792231], [4.49856, 6.110895, 10.529646], [6.805664, 1.677104, 11.018461], [4.616168, -1.633547, 10.117015], [6.892561, 4.459325, 10.154019], [4.521124, 1.2703, 9.383701], [6.791469, 7.361606, 9.42265], [4.611656, 4.068886, 8.522616], [6.912398, -0.37611, 9.014709], [4.388347, 6.975374, 7.736494], [6.880994, 2.380949, 8.146163], [4.603858, -0.745009, 7.424604], [6.944992, 5.322521, 7.370648], [4.63776, 1.969576, 6.393767], [6.540364, 8.152017, 6.744892], [4.808492, 4.911892, 5.847857], [7.212311, 0.4126, 6.085574], [3.561347, 8.452765, 5.110034], [6.825994, 3.100672, 5.431468]]}}, {"cell": "Σ13(31-40) tilt boundary with one Ge", "site": "in place of one Ti, 1.1 Å from site 7, 10 neighbours at 2.56–2.88 Å and the next at 3.50", "energy_from_the_grain_eV": -0.216, "k_mesh": [4, 3, 2], "energy_eV": -282279.09825804026, "stress_GPa": [[-3.0306, -0.1027, -0.5713], [-0.1027, -0.568, -0.5166], [-0.5713, -0.5166, -0.703]], "total_site_moment_bohr_magnetons": 0.0, "start_made_by": "relaxation in the learned potential PET-MAD", "start_angstrom": {"symbols": ["Ti", "Ti", "Ti", "Ti", "Ti", "Ti", "Ti", "Ti", "Ti", "Ti", "Ti", "Ti", "Ti", "Ti", "Ti", "Ti", "Ti", "Ti", "Ti", "Ti", "Ti", "Ti", "Ti", "Ti", "Ti", "Ti", "Ti", "Ti", "Ge", "Ti", "Ti", "Ti", "Ti", "Ti", "Ti", "Ti", "Ti", "Ti", "Ti", "Ti", "Ti", "Ti", "Ti", "Ti", "Ti", "Ti", "Ti", "Ti", "Ti", "Ti", "Ti", "Ti", "Ti", "Ti", "Ti", "Ti", "Ti", "Ti", "Ti", "Ti", "Ti", "Ti", "Ti", "Ti", "Ti", "Ti", "Ti", "Ti", "Ti", "Ti", "Ti", "Ti", "Ti", "Ti", "Ti", "Ti", "Ti", "Ti", "Ti", "Ti", "Ti", "Ti", "Ti", "Ti", "Ti", "Ti", "Ti", "Ti", "Ti", "Ti", "Ti", "Ti", "Ti", "Ti", "Ti", "Ti", "Ti", "Ti", "Ti", "Ti", "Ti", "Ti", "Ti", "Ti", "Ti", "Ti", "Ti", "Ti", "Ti", "Ti", "Ti", "Ti"], "cell": [[9.2738, 0.0, 0.0], [0.0, 10.582654, 0.0], [2.086605, -4.938572, 19.524311]], "positions": [[8.174129, 0.018423, 15.144929], [10.34692, 6.20243, 15.023101], [8.158368, 3.001409, 15.924057], [10.220107, -1.524376, 15.537546], [8.050645, 5.779225, 16.604982], [10.52673, 1.374007, 16.217974], [7.945173, -1.993275, 17.199692], [10.434145, 4.195047, 17.052821], [8.080297, 0.901366, 17.865963], [10.331092, -3.531521, 17.77116], [8.047165, 3.763761, 18.667695], [10.301404, -0.699872, 18.320667], [8.021672, -3.997083, 19.390607], [10.359264, 2.118686, 19.047955], [1.249829, 3.787524, 0.406217], [3.573557, 9.885626, 0.316752], [1.281592, 6.649488, 1.119158], [3.624695, 2.187267, 1.023276], [1.207109, 9.453214, 1.947549], [3.564514, 5.028822, 1.570664], [1.353155, 1.711729, 2.68677], [3.53216, 7.815316, 2.340802], [1.223176, 4.57304, 3.107425], [3.471269, 0.119448, 3.128239], [1.105616, 7.313982, 4.009895], [3.853226, 2.924149, 3.732201], [0.951303, -0.345215, 4.662297], [3.171817, 5.779618, 4.431919], [8.407314, 2.161975, 13.42452], [3.038538, -2.731912, 14.413449], [8.568505, 5.092853, 13.542724], [1.458605, 0.59324, 13.584206], [9.359174, -2.592801, 12.800021], [1.471884, 3.570601, 13.946105], [8.954813, 0.137664, 11.939716], [1.921575, 6.09557, 12.276531], [9.284032, 3.295933, 11.300884], [2.195907, -1.540096, 11.725709], [9.047783, 6.025772, 10.566276], [2.122795, 1.456386, 11.008322], [9.166112, -1.76613, 10.014359], [2.333417, 4.282414, 10.242856], [9.126948, 1.267929, 9.358504], [2.097867, 7.192713, 9.460101], [9.297511, 4.060183, 8.502891], [2.239255, -0.468871, 9.023867], [9.016653, 6.951067, 7.756176], [2.266883, 2.328627, 8.196174], [9.219185, -0.742274, 7.38684], [2.331312, 5.287541, 7.386879], [9.305218, 2.005279, 6.448854], [1.915944, 8.139955, 6.778381], [9.524881, 4.964348, 5.796211], [2.598519, 0.442796, 6.123296], [8.213413, 8.462282, 5.075206], [2.208233, 3.134014, 5.44958], [3.543293, -0.014983, 15.022719], [5.755824, 6.12664, 15.016906], [3.614714, 3.12547, 15.749439], [5.582433, -1.571568, 15.524923], [3.398779, 5.832962, 16.597741], [5.793905, 1.29368, 16.26586], [3.306763, -1.953117, 17.184877], [5.790383, 4.21736, 17.071025], [3.427116, 0.916414, 17.88082], [5.697111, -3.544629, 17.756315], [3.415438, 3.729804, 18.614383], [5.672753, -0.721714, 18.343602], [3.391807, -3.991367, 19.366804], [5.738142, 2.111319, 19.041451], [5.895942, 3.784294, 0.423006], [8.226879, 9.893513, 0.310149], [5.918631, 6.634007, 1.138048], [8.26499, 2.181881, 1.022452], [5.848402, 9.456419, 1.958697], [8.207593, 5.031011, 1.568652], [5.992903, 1.716346, 2.696476], [8.166459, 7.811404, 2.343605], [5.861221, 4.573846, 3.11308], [8.108682, 0.120367, 3.135294], [5.740737, 7.317181, 4.020938], [8.494136, 2.923515, 3.735232], [5.586006, -0.336629, 4.670795], [7.809972, 5.773004, 4.429414], [3.715558, 2.208158, 13.208492], [7.697243, -2.730703, 14.438384], [3.95068, 5.080977, 13.536235], [6.151209, 0.597886, 13.688168], [4.755688, -2.618048, 12.812708], [6.175687, 3.52291, 13.79645], [4.339014, 0.038507, 12.023438], [6.601208, 6.12335, 12.249373], [4.740965, 3.481841, 11.219616], [6.84558, -1.482674, 11.728587], [4.37907, 6.088044, 10.538214], [6.781135, 1.606815, 11.177565], [4.519198, -1.737414, 10.015571], [6.976599, 4.391227, 10.119429], [4.503649, 1.289032, 9.408111], [6.740059, 7.248735, 9.464082], [4.628895, 4.117424, 8.48535], [6.879458, -0.414725, 9.113247], [4.3801, 6.99715, 7.739085], [6.868515, 2.33801, 8.233892], [4.632899, -0.689866, 7.399779], [6.971945, 5.285741, 7.365086], [4.668078, 2.016574, 6.446193], [6.570871, 8.166097, 6.786893], [4.877273, 4.972361, 5.794291], [7.233361, 0.445585, 6.13795], [3.575823, 8.474908, 5.074034], [6.845217, 3.130557, 5.453526]]}, "relaxed_by_dft_angstrom": {"symbols": ["Ti", "Ti", "Ti", "Ti", "Ti", "Ti", "Ti", "Ti", "Ti", "Ti", "Ti", "Ti", "Ti", "Ti", "Ti", "Ti", "Ti", "Ti", "Ti", "Ti", "Ti", "Ti", "Ti", "Ti", "Ti", "Ti", "Ti", "Ti", "Ge", "Ti", "Ti", "Ti", "Ti", "Ti", "Ti", "Ti", "Ti", "Ti", "Ti", "Ti", "Ti", "Ti", "Ti", "Ti", "Ti", "Ti", "Ti", "Ti", "Ti", "Ti", "Ti", "Ti", "Ti", "Ti", "Ti", "Ti", "Ti", "Ti", "Ti", "Ti", "Ti", "Ti", "Ti", "Ti", "Ti", "Ti", "Ti", "Ti", "Ti", "Ti", "Ti", "Ti", "Ti", "Ti", "Ti", "Ti", "Ti", "Ti", "Ti", "Ti", "Ti", "Ti", "Ti", "Ti", "Ti", "Ti", "Ti", "Ti", "Ti", "Ti", "Ti", "Ti", "Ti", "Ti", "Ti", "Ti", "Ti", "Ti", "Ti", "Ti", "Ti", "Ti", "Ti", "Ti", "Ti", "Ti", "Ti", "Ti", "Ti", "Ti", "Ti", "Ti"], "cell": [[9.2738, 0.0, 0.0], [0.0, 10.582654, 0.0], [2.086605, -4.938572, 19.524311]], "positions": [[8.180095, 0.073141, 15.125506], [10.394962, 6.242076, 14.99724], [8.015599, 3.009049, 15.908479], [10.268879, -1.478825, 15.564817], [8.065876, 5.771908, 16.545478], [10.465723, 1.404865, 16.17189], [7.994047, -1.970822, 17.189521], [10.366096, 4.193392, 16.957265], [8.086107, 0.893739, 17.883478], [10.365357, -3.557811, 17.744541], [8.013118, 3.789424, 18.630618], [10.336742, -0.73137, 18.333808], [8.043761, -3.997626, 19.381273], [10.351078, 2.15009, 19.043896], [1.278392, 3.778858, 0.429279], [3.565864, 9.897761, 0.327272], [1.293926, 6.658569, 1.115481], [3.649091, 2.184626, 1.030691], [1.209355, 9.453998, 1.946449], [3.591159, 5.037374, 1.579021], [1.372047, 1.706306, 2.690429], [3.554102, 7.813839, 2.347248], [1.244995, 4.575189, 3.101372], [3.482066, 0.111658, 3.141913], [1.120047, 7.293987, 3.994664], [3.86953, 2.921765, 3.739445], [0.954407, -0.357251, 4.663856], [3.146692, 5.758983, 4.476323], [8.392198, 2.224427, 13.479649], [3.069306, -2.671229, 14.410289], [8.534792, 5.095377, 13.572537], [1.440494, 0.647057, 13.587228], [9.361464, -2.600529, 12.80814], [1.450591, 3.630484, 13.841984], [8.991147, 0.178586, 11.974307], [2.016112, 6.186821, 12.227548], [9.225488, 3.246334, 11.283024], [2.225908, -1.526242, 11.75982], [9.099231, 5.993894, 10.569753], [2.091182, 1.438828, 10.997863], [9.162145, -1.77336, 10.034323], [2.283898, 4.312704, 10.225672], [9.099311, 1.234131, 9.315664], [2.129132, 7.221966, 9.447803], [9.259022, 4.016652, 8.502639], [2.21076, -0.481682, 9.030937], [9.027498, 6.913942, 7.754473], [2.26051, 2.300981, 8.192632], [9.197792, -0.787473, 7.401295], [2.308926, 5.255227, 7.416299], [9.304963, 1.97534, 6.450888], [1.923925, 8.110648, 6.768792], [9.53941, 4.937034, 5.786093], [2.594239, 0.419032, 6.121823], [8.222089, 8.454849, 5.064092], [2.217676, 3.113875, 5.458178], [3.532316, 0.035032, 15.05505], [5.77243, 6.202869, 15.00367], [3.486705, 3.091965, 15.713144], [5.630819, -1.536167, 15.54926], [3.423934, 5.812173, 16.555763], [5.755601, 1.299956, 16.30195], [3.368084, -1.963587, 17.179458], [5.71423, 4.224488, 17.015483], [3.403084, 0.92486, 17.867264], [5.738657, -3.561458, 17.761112], [3.376821, 3.754985, 18.587066], [5.686815, -0.725929, 18.361813], [3.410725, -3.988297, 19.361507], [5.730208, 2.134303, 19.045524], [5.921193, 3.772112, 0.431443], [8.227274, 9.90611, 0.300024], [5.930288, 6.651074, 1.136362], [8.291414, 2.179649, 1.026908], [5.860392, 9.458559, 1.947322], [8.228467, 5.041229, 1.556169], [6.008746, 1.7152, 2.694746], [8.187447, 7.805459, 2.34267], [5.889972, 4.579033, 3.106364], [8.11788, 0.118183, 3.137073], [5.752845, 7.298026, 4.014054], [8.508212, 2.918821, 3.734944], [5.591761, -0.354938, 4.676199], [7.797222, 5.763149, 4.465704], [3.705264, 2.19527, 13.243773], [7.745374, -2.675357, 14.436767], [3.908611, 5.102674, 13.570546], [6.111007, 0.647807, 13.755421], [4.774615, -2.634024, 12.805477], [6.100854, 3.585813, 13.834599], [4.368004, -0.005341, 12.077854], [6.665276, 6.203126, 12.219362], [4.685917, 3.45411, 11.232045], [6.890969, -1.441933, 11.756111], [4.44267, 6.035303, 10.517311], [6.718783, 1.570887, 11.231592], [4.514203, -1.763964, 10.03033], [6.920048, 4.425342, 10.12412], [4.493639, 1.240588, 9.406379], [6.776274, 7.273691, 9.469945], [4.590047, 4.067957, 8.492989], [6.842064, -0.431965, 9.091399], [4.393001, 6.95468, 7.721939], [6.857933, 2.346706, 8.24025], [4.587465, -0.740175, 7.417379], [6.949963, 5.266037, 7.388723], [4.672733, 1.981797, 6.45362], [6.569436, 8.14112, 6.779242], [4.899942, 4.942825, 5.777948], [7.229112, 0.422101, 6.155413], [3.580613, 8.456355, 5.073528], [6.852717, 3.111327, 5.460297]]}}, {"cell": "Σ13(31-40) tilt boundary with one Ge", "site": "in place of one Ti, 0.1 Å from site 17, 12 neighbours at 2.69–2.95 Å and the next at 4.13", "energy_from_the_grain_eV": -0.021, "k_mesh": [4, 3, 2], "energy_eV": -282278.901414694, "stress_GPa": [[-2.8617, -0.0163, -0.2624], [-0.0163, -0.0323, -0.0709], [-0.2624, -0.0709, -0.6469]], "total_site_moment_bohr_magnetons": 0.0, "start_made_by": "relaxation in the learned potential PET-MAD", "start_angstrom": {"symbols": ["Ti", "Ti", "Ti", "Ti", "Ge", "Ti", "Ti", "Ti", "Ti", "Ti", "Ti", "Ti", "Ti", "Ti", "Ti", "Ti", "Ti", "Ti", "Ti", "Ti", "Ti", "Ti", "Ti", "Ti", "Ti", "Ti", "Ti", "Ti", "Ti", "Ti", "Ti", "Ti", "Ti", "Ti", "Ti", "Ti", "Ti", "Ti", "Ti", "Ti", "Ti", "Ti", "Ti", "Ti", "Ti", "Ti", "Ti", "Ti", "Ti", "Ti", "Ti", "Ti", "Ti", "Ti", "Ti", "Ti", "Ti", "Ti", "Ti", "Ti", "Ti", "Ti", "Ti", "Ti", "Ti", "Ti", "Ti", "Ti", "Ti", "Ti", "Ti", "Ti", "Ti", "Ti", "Ti", "Ti", "Ti", "Ti", "Ti", "Ti", "Ti", "Ti", "Ti", "Ti", "Ti", "Ti", "Ti", "Ti", "Ti", "Ti", "Ti", "Ti", "Ti", "Ti", "Ti", "Ti", "Ti", "Ti", "Ti", "Ti", "Ti", "Ti", "Ti", "Ti", "Ti", "Ti", "Ti", "Ti", "Ti", "Ti", "Ti", "Ti"], "cell": [[9.2738, 0.0, 0.0], [0.0, 10.582654, 0.0], [2.086605, -4.938572, 19.524311]], "positions": [[8.243575, 0.006274, 15.158246], [10.423217, 6.188759, 14.993281], [7.702091, 3.04151, 15.766577], [10.367263, -1.453316, 15.506459], [7.989115, 5.801304, 16.533168], [10.231789, 1.302669, 16.402282], [7.950772, -2.031017, 17.175012], [10.144656, 4.172999, 16.982548], [7.920734, 0.830169, 17.962122], [10.280949, -3.657463, 17.698606], [7.87681, 3.724354, 18.551583], [10.221205, -0.828585, 18.361757], [7.971161, -4.128928, 19.273345], [10.236946, 2.085595, 19.083479], [1.185544, 3.667344, 0.435356], [3.455114, 9.812879, 0.296236], [1.184286, 6.589432, 1.14993], [3.57346, 2.06161, 0.967156], [1.133388, 9.366992, 1.92775], [3.496951, 4.949191, 1.543812], [1.295804, 1.616351, 2.639571], [3.458443, 7.737277, 2.37097], [1.156767, 4.502459, 3.116587], [3.407272, 0.028456, 3.126218], [1.057786, 7.240239, 4.028184], [3.79979, 2.843566, 3.697865], [0.908083, -0.418908, 4.652312], [3.135822, 5.694164, 4.41512], [9.169153, 2.496143, 13.991917], [3.184727, -2.66994, 14.454407], [8.681343, 5.244439, 13.625887], [1.967384, 0.833854, 13.704102], [9.494545, -2.474037, 12.857684], [2.062938, 3.809451, 13.147354], [9.098485, 0.33683, 12.173833], [2.152355, 6.469105, 12.145307], [9.139888, 3.347966, 11.370858], [2.34844, -1.252504, 11.790649], [9.108322, 6.065198, 10.581554], [2.137391, 1.659148, 11.037051], [9.239954, -1.686504, 10.137688], [2.236611, 4.452056, 10.152162], [9.146324, 1.23309, 9.385006], [2.133394, 7.324274, 9.440157], [9.225625, 4.02903, 8.534863], [2.258086, -0.40996, 9.028277], [9.02588, 6.914721, 7.785382], [2.240144, 2.36038, 8.163826], [9.224272, -0.80895, 7.434648], [2.290477, 5.274832, 7.370005], [9.27244, 1.927271, 6.448166], [1.880919, 8.110518, 6.74895], [9.45675, 4.872281, 5.821476], [2.565116, 0.378938, 6.124474], [8.19162, 8.380233, 5.110537], [2.160687, 3.056389, 5.413708], [3.635231, 0.040767, 15.147951], [5.872184, 6.180713, 14.928367], [3.006381, 2.912565, 15.84422], [5.692178, -1.482426, 15.536171], [3.358404, 5.71292, 16.460001], [5.633493, 1.320664, 16.404892], [3.304817, -2.039604, 17.193607], [5.54339, 4.167129, 16.889929], [3.287039, 0.788744, 17.963783], [5.655652, -3.651488, 17.676244], [3.250565, 3.663833, 18.554049], [5.600189, -0.828318, 18.35745], [3.32653, -4.07997, 19.302895], [5.603946, 2.086212, 19.088618], [5.824447, 3.658898, 0.413879], [8.142134, 9.793014, 0.317355], [5.823109, 6.597226, 1.139947], [8.192605, 2.065374, 0.976267], [5.761958, 9.392174, 1.871254], [8.125487, 4.944277, 1.550338], [5.933988, 1.62431, 2.645906], [8.087127, 7.736494, 2.380914], [5.791301, 4.504924, 3.112257], [8.041596, 0.026729, 3.12915], [5.694506, 7.250207, 4.022209], [8.442296, 2.841531, 3.705683], [5.544807, -0.425164, 4.638308], [7.768425, 5.694336, 4.419364], [4.581312, 2.642424, 14.110307], [7.828722, -2.691609, 14.512785], [4.153613, 5.316651, 13.46963], [6.573417, 0.804366, 13.721828], [4.865124, -2.427548, 12.834037], [6.721759, 3.721022, 12.993348], [4.468729, 0.397441, 12.155485], [6.799401, 6.47334, 12.178915], [4.46323, 3.318942, 11.388772], [6.990971, -1.266098, 11.794021], [4.486224, 6.085164, 10.558361], [6.799543, 1.653032, 11.021411], [4.599823, -1.669748, 10.124809], [6.860409, 4.427795, 10.143961], [4.504081, 1.244326, 9.391519], [6.778405, 7.33413, 9.441755], [4.58432, 4.022863, 8.524473], [6.897714, -0.412375, 9.02631], [4.389271, 6.919505, 7.780943], [6.881792, 2.356505, 8.151595], [4.590132, -0.799421, 7.428119], [6.923117, 5.277313, 7.378362], [4.633386, 1.930731, 6.443657], [6.516249, 8.111142, 6.745969], [4.825639, 4.879881, 5.814077], [7.200642, 0.37669, 6.119894], [3.547372, 8.383533, 5.103644], [6.798251, 3.058809, 5.412768]]}, "relaxed_by_dft_angstrom": {"symbols": ["Ti", "Ti", "Ti", "Ti", "Ge", "Ti", "Ti", "Ti", "Ti", "Ti", "Ti", "Ti", "Ti", "Ti", "Ti", "Ti", "Ti", "Ti", "Ti", "Ti", "Ti", "Ti", "Ti", "Ti", "Ti", "Ti", "Ti", "Ti", "Ti", "Ti", "Ti", "Ti", "Ti", "Ti", "Ti", "Ti", "Ti", "Ti", "Ti", "Ti", "Ti", "Ti", "Ti", "Ti", "Ti", "Ti", "Ti", "Ti", "Ti", "Ti", "Ti", "Ti", "Ti", "Ti", "Ti", "Ti", "Ti", "Ti", "Ti", "Ti", "Ti", "Ti", "Ti", "Ti", "Ti", "Ti", "Ti", "Ti", "Ti", "Ti", "Ti", "Ti", "Ti", "Ti", "Ti", "Ti", "Ti", "Ti", "Ti", "Ti", "Ti", "Ti", "Ti", "Ti", "Ti", "Ti", "Ti", "Ti", "Ti", "Ti", "Ti", "Ti", "Ti", "Ti", "Ti", "Ti", "Ti", "Ti", "Ti", "Ti", "Ti", "Ti", "Ti", "Ti", "Ti", "Ti", "Ti", "Ti", "Ti", "Ti", "Ti", "Ti"], "cell": [[9.2738, 0.0, 0.0], [0.0, 10.582654, 0.0], [2.086605, -4.938572, 19.524311]], "positions": [[8.244006, 0.02012, 15.162397], [10.447726, 6.166049, 14.959337], [7.653905, 2.935789, 15.784655], [10.378843, -1.472019, 15.491146], [7.998209, 5.733719, 16.484537], [10.264172, 1.252251, 16.410484], [7.951553, -2.05223, 17.174633], [10.115058, 4.128021, 16.896437], [7.923821, 0.81064, 17.96588], [10.299834, -3.718992, 17.673372], [7.876454, 3.710834, 18.556308], [10.225878, -0.86563, 18.363288], [7.976116, -4.126361, 19.286472], [10.242814, 2.059302, 19.080107], [1.189603, 3.659523, 0.447163], [3.448044, 9.794861, 0.304281], [1.189417, 6.599666, 1.153382], [3.582293, 2.062483, 0.97471], [1.127393, 9.377305, 1.928864], [3.497134, 4.952287, 1.543595], [1.301926, 1.621236, 2.630833], [3.457042, 7.743699, 2.380548], [1.157533, 4.510333, 3.121649], [3.40897, 0.036057, 3.128287], [1.056558, 7.244746, 4.03542], [3.794998, 2.844362, 3.690428], [0.914359, -0.410701, 4.652134], [3.130537, 5.697047, 4.41968], [9.205323, 2.563267, 14.085768], [3.189294, -2.665919, 14.431845], [8.636189, 5.291406, 13.653779], [1.964147, 0.845542, 13.708063], [9.47883, -2.459897, 12.838246], [2.080374, 3.802649, 13.14027], [9.091913, 0.369719, 12.176924], [2.155526, 6.468897, 12.13348], [9.153179, 3.336325, 11.391959], [2.342013, -1.243614, 11.787126], [9.101931, 6.057603, 10.592868], [2.138053, 1.6539, 11.026476], [9.225215, -1.674227, 10.146021], [2.237665, 4.452454, 10.142784], [9.143403, 1.238147, 9.38939], [2.1271, 7.333446, 9.450338], [9.222432, 4.029074, 8.53844], [2.250443, -0.408594, 9.021655], [9.028612, 6.916671, 7.794669], [2.240053, 2.364854, 8.159401], [9.213977, -0.802973, 7.432983], [2.28749, 5.283453, 7.374259], [9.273343, 1.933492, 6.445927], [1.885006, 8.114827, 6.758328], [9.450553, 4.877377, 5.826663], [2.56322, 0.382638, 6.124284], [8.191586, 8.38218, 5.108069], [2.158222, 3.061548, 5.416653], [3.634248, 0.049051, 15.15021], [5.860554, 6.223487, 14.933383], [2.993409, 2.903165, 15.859067], [5.700742, -1.468461, 15.535313], [3.36774, 5.704712, 16.434023], [5.621183, 1.309113, 16.41534], [3.300969, -2.062662, 17.184196], [5.522637, 4.180421, 16.893724], [3.291621, 0.768971, 17.985121], [5.681679, -3.653489, 17.643673], [3.226615, 3.663078, 18.546277], [5.595282, -0.84316, 18.362854], [3.347621, -4.085263, 19.282338], [5.605915, 2.08052, 19.089703], [5.824411, 3.664255, 0.433044], [8.133339, 9.789884, 0.32492], [5.826399, 6.593784, 1.146688], [8.207542, 2.051605, 0.971085], [5.759795, 9.385751, 1.905459], [8.135112, 4.940348, 1.543702], [5.945491, 1.630819, 2.651092], [8.092048, 7.736809, 2.378359], [5.793453, 4.508165, 3.111538], [8.046535, 0.031472, 3.140298], [5.694035, 7.248997, 4.02918], [8.443548, 2.844207, 3.695937], [5.546196, -0.417173, 4.641878], [7.766252, 5.6953, 4.417003], [4.599425, 2.647699, 14.120056], [7.832547, -2.670221, 14.516496], [4.161804, 5.320019, 13.448982], [6.570733, 0.834795, 13.719642], [4.851964, -2.411192, 12.832416], [6.747881, 3.748872, 12.994932], [4.459489, 0.406359, 12.148889], [6.785687, 6.496409, 12.173183], [4.471111, 3.314868, 11.393744], [6.979831, -1.24487, 11.799199], [4.484067, 6.083772, 10.548978], [6.797196, 1.667198, 11.008774], [4.590947, -1.66817, 10.12445], [6.859, 4.425834, 10.148337], [4.499445, 1.246875, 9.388531], [6.784461, 7.338136, 9.447243], [4.588238, 4.023156, 8.517388], [6.890655, -0.409157, 9.028376], [4.390456, 6.926412, 7.787972], [6.881904, 2.355617, 8.145921], [4.583937, -0.791451, 7.424317], [6.920586, 5.285314, 7.378772], [4.633446, 1.938619, 6.433501], [6.522307, 8.114843, 6.754498], [4.819919, 4.887357, 5.814928], [7.201512, 0.379034, 6.117877], [3.549794, 8.385154, 5.106141], [6.796493, 3.060877, 5.411577]]}}, {"cell": "Σ13(31-40) tilt boundary with one Ge", "site": "interstitial, 12 neighbours at 2.56–3.48 Å and the next at 3.98", "energy_from_the_grain_eV": 0.376, "k_mesh": [4, 3, 2], "energy_eV": -284782.80384214094, "stress_GPa": [[-3.6987, -0.0029, -0.0293], [-0.0029, -1.3164, -0.0219], [-0.0293, -0.0219, -2.1353]], "total_site_moment_bohr_magnetons": 0.0, "start_made_by": "relaxation in the learned potential PET-MAD", "start_angstrom": {"symbols": ["Ti", "Ti", "Ti", "Ti", "Ti", "Ti", "Ti", "Ti", "Ti", "Ti", "Ti", "Ti", "Ti", "Ti", "Ti", "Ti", "Ti", "Ti", "Ti", "Ti", "Ti", "Ti", "Ti", "Ti", "Ti", "Ti", "Ti", "Ti", "Ti", "Ti", "Ti", "Ti", "Ti", "Ti", "Ti", "Ti", "Ti", "Ti", "Ti", "Ti", "Ti", "Ti", "Ti", "Ti", "Ti", "Ti", "Ti", "Ti", "Ti", "Ti", "Ti", "Ti", "Ti", "Ti", "Ti", "Ti", "Ti", "Ti", "Ti", "Ti", "Ti", "Ti", "Ti", "Ti", "Ti", "Ti", "Ti", "Ti", "Ti", "Ti", "Ti", "Ti", "Ti", "Ti", "Ti", "Ti", "Ti", "Ti", "Ti", "Ti", "Ti", "Ti", "Ti", "Ti", "Ti", "Ti", "Ti", "Ti", "Ti", "Ti", "Ti", "Ti", "Ti", "Ti", "Ti", "Ti", "Ti", "Ti", "Ti", "Ti", "Ti", "Ti", "Ti", "Ti", "Ti", "Ti", "Ti", "Ti", "Ti", "Ti", "Ti", "Ti", "Ge"], "cell": [[9.2738, 0.0, 0.0], [0.0, 10.582654, 0.0], [2.086605, -4.938572, 19.524311]], "positions": [[8.267902, 0.090019, 15.020014], [10.418701, 6.336667, 14.902299], [7.668121, 2.90723, 15.798326], [10.27824, -1.421024, 15.508739], [8.049134, 5.652528, 16.374861], [10.232928, 1.271727, 16.472411], [7.92551, -2.016208, 17.14837], [10.210318, 4.118137, 17.371014], [7.907946, 0.794474, 17.938771], [10.247803, -3.59686, 17.713363], [7.823164, 3.653693, 18.598254], [10.198289, -0.848582, 18.416093], [7.955184, -4.102035, 19.265825], [10.255148, 2.031103, 19.173446], [1.159739, 3.633364, 0.468823], [3.477725, 9.824186, 0.310418], [1.190935, 6.533921, 1.21497], [3.558673, 2.04537, 0.993504], [1.129697, 9.383861, 1.961364], [3.48819, 4.922443, 1.550246], [1.291381, 1.59682, 2.670812], [3.451931, 7.741262, 2.343138], [1.166048, 4.457628, 3.128025], [3.411588, 0.027574, 3.149037], [1.055755, 7.215664, 4.040082], [3.800343, 2.829249, 3.695602], [0.916132, -0.443823, 4.648975], [3.149941, 5.692173, 4.372323], [10.076431, 3.655331, 14.81508], [3.139389, -2.630428, 14.449655], [8.81477, 5.356246, 13.250996], [1.672249, 0.949747, 13.684975], [9.459301, -2.38964, 12.794968], [2.14224, 3.697586, 12.658902], [9.108422, 0.25984, 11.899409], [2.100948, 6.528746, 12.092702], [9.222004, 3.284812, 11.140156], [2.300992, -1.214415, 11.783081], [9.127652, 6.04999, 10.454568], [2.209473, 1.623357, 10.871195], [9.208422, -1.776203, 10.062515], [2.270402, 4.446728, 10.019107], [9.144057, 1.208048, 9.288258], [2.154275, 7.312647, 9.376723], [9.232452, 4.016536, 8.42469], [2.244609, -0.440899, 8.982529], [9.023224, 6.897859, 7.723852], [2.256731, 2.34904, 8.10131], [9.211654, -0.840148, 7.386166], [2.298458, 5.27881, 7.290572], [9.273463, 1.89806, 6.396638], [1.884082, 8.101605, 6.721427], [9.455639, 4.863657, 5.779481], [2.563095, 0.365219, 6.120017], [8.174634, 8.366983, 5.092526], [2.166972, 3.035618, 5.400722], [3.599147, 0.060307, 15.100508], [5.775032, 6.141545, 14.928183], [3.090717, 2.804792, 16.169213], [5.635203, -1.558788, 15.573038], [3.288295, 5.673114, 16.507042], [5.602624, 1.213739, 16.380901], [3.264876, -2.052757, 17.196572], [5.524649, 4.139996, 16.903209], [3.279981, 0.712017, 18.019976], [5.639483, -3.690078, 17.663119], [3.284129, 3.6729, 18.748107], [5.577012, -0.89803, 18.400724], [3.296467, -4.095256, 19.30732], [5.592206, 2.034849, 19.069817], [5.809637, 3.661824, 0.431854], [8.086984, 9.803503, 0.401425], [5.806955, 6.561422, 1.162621], [8.177761, 2.05304, 1.028819], [5.752486, 9.382227, 1.931285], [8.119214, 4.920523, 1.600235], [5.925039, 1.601003, 2.659532], [8.086559, 7.74128, 2.393212], [5.787729, 4.473342, 3.120256], [8.033148, 0.023354, 3.180631], [5.687667, 7.229763, 4.019666], [8.430608, 2.824934, 3.711672], [5.543798, -0.435114, 4.656835], [7.769312, 5.687752, 4.401458], [4.414722, 2.633477, 14.070458], [7.779995, -2.67111, 14.430699], [3.997114, 5.342548, 13.523602], [6.290571, 0.680317, 13.757082], [4.805113, -2.407746, 12.824839], [6.560326, 3.903381, 13.124592], [4.386776, 0.419837, 12.118557], [6.779153, 6.529936, 12.079896], [4.547121, 3.3091, 11.310358], [6.907031, -1.240598, 11.739376], [4.469706, 6.057062, 10.596942], [6.820191, 1.688709, 11.095102], [4.565061, -1.676236, 10.117339], [6.889575, 4.452243, 10.160491], [4.54841, 1.212956, 9.337751], [6.737071, 7.294639, 9.392928], [4.612132, 4.038629, 8.491125], [6.90123, -0.420514, 9.039643], [4.386696, 6.898062, 7.749478], [6.879572, 2.361554, 8.17403], [4.590215, -0.831278, 7.418416], [6.927227, 5.2779, 7.334313], [4.641912, 1.918432, 6.421826], [6.518351, 8.100576, 6.740425], [4.823685, 4.867417, 5.796793], [7.179613, 0.375872, 6.153624], [3.545734, 8.372286, 5.080506], [6.806277, 3.051717, 5.428032], [8.458676, 2.250636, 13.390603]]}, "relaxed_by_dft_angstrom": {"symbols": ["Ti", "Ti", "Ti", "Ti", "Ti", "Ti", "Ti", "Ti", "Ti", "Ti", "Ti", "Ti", "Ti", "Ti", "Ti", "Ti", "Ti", "Ti", "Ti", "Ti", "Ti", "Ti", "Ti", "Ti", "Ti", "Ti", "Ti", "Ti", "Ti", "Ti", "Ti", "Ti", "Ti", "Ti", "Ti", "Ti", "Ti", "Ti", "Ti", "Ti", "Ti", "Ti", "Ti", "Ti", "Ti", "Ti", "Ti", "Ti", "Ti", "Ti", "Ti", "Ti", "Ti", "Ti", "Ti", "Ti", "Ti", "Ti", "Ti", "Ti", "Ti", "Ti", "Ti", "Ti", "Ti", "Ti", "Ti", "Ti", "Ti", "Ti", "Ti", "Ti", "Ti", "Ti", "Ti", "Ti", "Ti", "Ti", "Ti", "Ti", "Ti", "Ti", "Ti", "Ti", "Ti", "Ti", "Ti", "Ti", "Ti", "Ti", "Ti", "Ti", "Ti", "Ti", "Ti", "Ti", "Ti", "Ti", "Ti", "Ti", "Ti", "Ti", "Ti", "Ti", "Ti", "Ti", "Ti", "Ti", "Ti", "Ti", "Ti", "Ti", "Ge"], "cell": [[9.2738, 0.0, 0.0], [0.0, 10.582654, 0.0], [2.086605, -4.938572, 19.524311]], "positions": [[8.235905, 0.053018, 14.975774], [10.37695, 6.540175, 14.885135], [7.649036, 2.926558, 15.818201], [10.283415, -1.329453, 15.495669], [8.032321, 5.627506, 16.334933], [10.178761, 1.314119, 16.407335], [7.93759, -2.034663, 17.140752], [10.141609, 4.063267, 17.291936], [7.910679, 0.779853, 17.938656], [10.229307, -3.641732, 17.727953], [7.778626, 3.645405, 18.614952], [10.194131, -0.833616, 18.399161], [7.933327, -4.115251, 19.285554], [10.235949, 2.038826, 19.167019], [1.144175, 3.639315, 0.466057], [3.449477, 9.818812, 0.321579], [1.178307, 6.539981, 1.210375], [3.551918, 2.052938, 0.983208], [1.103702, 9.383113, 1.957179], [3.478852, 4.908768, 1.548872], [1.290688, 1.604968, 2.65535], [3.434305, 7.736553, 2.355781], [1.153211, 4.474643, 3.126702], [3.403832, 0.030015, 3.144551], [1.055932, 7.222113, 4.066894], [3.797222, 2.825231, 3.690858], [0.92079, -0.441282, 4.633835], [3.158133, 5.681314, 4.368868], [10.093584, 3.855087, 14.866688], [3.129716, -2.542142, 14.426987], [8.770595, 5.42684, 13.274673], [1.73051, 0.959785, 13.669213], [9.451353, -2.380521, 12.765033], [2.144783, 3.674186, 12.686479], [9.15733, 0.295537, 11.889651], [2.106485, 6.477256, 12.123093], [9.221469, 3.28307, 11.185214], [2.331679, -1.249038, 11.785502], [9.161584, 6.034896, 10.45433], [2.228834, 1.612228, 10.842929], [9.22676, -1.756771, 10.035848], [2.296494, 4.405695, 10.024262], [9.16588, 1.238662, 9.246064], [2.180467, 7.312647, 9.405282], [9.272566, 4.009853, 8.414978], [2.262013, -0.439856, 8.975193], [9.03781, 6.908163, 7.740308], [2.290972, 2.332509, 8.06369], [9.222873, -0.826389, 7.364877], [2.315458, 5.290384, 7.297449], [9.28279, 1.912003, 6.36726], [1.917314, 8.100146, 6.746688], [9.45821, 4.869931, 5.791981], [2.56682, 0.353529, 6.102199], [8.175732, 8.358957, 5.101543], [2.175923, 3.034168, 5.385804], [3.585251, 0.077164, 15.140571], [5.764196, 6.132541, 14.921476], [3.037346, 2.781538, 16.073488], [5.63853, -1.555187, 15.591846], [3.242537, 5.64164, 16.488396], [5.585426, 1.237829, 16.417035], [3.232229, -2.088118, 17.187635], [5.467531, 4.126875, 16.878295], [3.251175, 0.72562, 18.002011], [5.640282, -3.701974, 17.642801], [3.266077, 3.66211, 18.710678], [5.55882, -0.902087, 18.382807], [3.292928, -4.105672, 19.302686], [5.572031, 2.013006, 19.078895], [5.807739, 3.647899, 0.428311], [8.065177, 9.800192, 0.396129], [5.797009, 6.556262, 1.169357], [8.181076, 2.048629, 1.019013], [5.726453, 9.362771, 1.947885], [8.101529, 4.925329, 1.585397], [5.917087, 1.598664, 2.635776], [8.077281, 7.733159, 2.407392], [5.783957, 4.466689, 3.121889], [8.025106, 0.032805, 3.179986], [5.686249, 7.214567, 4.030837], [8.41996, 2.831624, 3.692271], [5.545151, -0.438031, 4.64916], [7.772194, 5.67786, 4.407959], [4.488014, 2.662502, 14.103899], [7.742736, -2.682358, 14.430212], [3.885278, 5.339238, 13.617817], [6.327641, 0.693846, 13.772228], [4.837041, -2.43399, 12.826358], [6.567709, 3.917292, 13.186054], [4.405022, 0.396403, 12.162867], [6.779541, 6.478965, 12.083645], [4.57358, 3.286466, 11.340956], [6.934545, -1.260322, 11.736491], [4.476786, 6.026911, 10.610627], [6.846911, 1.649214, 11.110676], [4.575602, -1.676361, 10.123357], [6.91233, 4.433977, 10.138412], [4.576256, 1.217119, 9.356227], [6.751923, 7.308472, 9.426972], [4.629947, 4.020308, 8.487433], [6.909785, -0.424984, 9.021603], [4.410324, 6.887724, 7.782944], [6.897669, 2.370115, 8.154833], [4.592557, -0.829772, 7.416088], [6.944008, 5.276079, 7.356481], [4.659565, 1.905478, 6.408995], [6.534576, 8.093022, 6.756036], [4.827033, 4.854931, 5.811943], [7.180771, 0.363638, 6.150818], [3.562642, 8.357147, 5.089635], [6.803041, 3.037929, 5.412701], [8.571166, 2.228298, 13.464737]]}}, {"cell": "clean (10-11) twin boundary", "k_mesh": [4, 6, 1], "energy_eV": -210366.14538684112, "stress_GPa": [[1.9174, 0.0083, -0.1148], [0.0083, -0.379, 0.297], [-0.1148, 0.297, -0.4918]], "total_site_moment_bohr_magnetons": 0.0, "start_made_by": "relaxation in the learned potential PET-MAD", "start_angstrom": {"symbols": ["Ti", "Ti", "Ti", "Ti", "Ti", "Ti", "Ti", "Ti", "Ti", "Ti", "Ti", "Ti", "Ti", "Ti", "Ti", "Ti", "Ti", "Ti", "Ti", "Ti", "Ti", "Ti", "Ti", "Ti", "Ti", "Ti", "Ti", "Ti", "Ti", "Ti", "Ti", "Ti", "Ti", "Ti", "Ti", "Ti", "Ti", "Ti", "Ti", "Ti", "Ti", "Ti", "Ti", "Ti", "Ti", "Ti", "Ti", "Ti", "Ti", "Ti", "Ti", "Ti", "Ti", "Ti", "Ti", "Ti", "Ti", "Ti", "Ti", "Ti", "Ti", "Ti", "Ti", "Ti", "Ti", "Ti", "Ti", "Ti", "Ti", "Ti", "Ti", "Ti", "Ti", "Ti", "Ti", "Ti", "Ti", "Ti", "Ti", "Ti", "Ti", "Ti", "Ti", "Ti"], "cell": [[8.8053, -0.0, 0.0], [-1.46755, 5.287906, 0.0], [-0.073378, 0.969449, 31.313173]], "positions": [[3.486124, 5.436102, 23.640529], [3.490704, 1.723911, 25.576501], [2.013436, 4.234139, 25.853377], [0.542851, 2.951038, 27.968863], [3.483304, 5.728514, 27.950425], [2.016021, 4.259084, 30.094539], [0.551189, 1.717879, 30.318815], [3.560421, 4.540173, 1.024664], [2.095589, 1.998968, 1.24894], [0.628306, 0.529538, 3.393053], [3.568759, 3.307015, 3.374616], [2.098174, 2.023913, 5.490102], [3.556006, 4.534141, 5.766978], [0.625486, 0.82195, 7.702949], [2.029194, 2.969499, 23.308551], [0.556047, 1.35005, 21.420337], [3.504996, 4.187497, 21.060325], [2.030999, 2.549173, 19.199311], [2.048123, 5.394744, 18.825165], [3.50841, 3.748591, 16.974285], [2.059592, 1.309107, 16.595718], [2.052018, 4.948945, 14.74776], [0.6032, 2.509461, 14.369194], [2.063487, 0.863308, 12.518314], [2.080611, 3.708879, 12.144168], [0.606614, 2.070555, 10.283154], [3.555563, 4.908002, 9.923141], [2.082416, 3.288553, 8.034928], [6.421224, 5.436102, 23.640529], [6.425804, 1.723911, 25.576501], [4.948536, 4.234139, 25.853377], [3.477951, 2.951038, 27.968863], [6.418404, 5.728514, 27.950425], [4.951121, 4.259084, 30.094539], [3.486289, 1.717879, 30.318815], [6.495521, 4.540173, 1.024664], [5.030689, 1.998968, 1.24894], [3.563406, 0.529538, 3.393053], [6.503859, 3.307015, 3.374616], [5.033274, 2.023913, 5.490102], [6.491106, 4.534141, 5.766978], [3.560586, 0.82195, 7.702949], [4.964294, 2.969499, 23.308551], [3.491147, 1.35005, 21.420337], [6.440096, 4.187497, 21.060325], [4.966099, 2.549173, 19.199311], [4.983223, 5.394744, 18.825165], [6.44351, 3.748591, 16.974285], [4.994692, 1.309107, 16.595718], [4.987118, 4.948945, 14.74776], [3.5383, 2.509461, 14.369194], [4.998587, 0.863308, 12.518314], [5.015711, 3.708879, 12.144168], [3.541714, 2.070555, 10.283154], [6.490663, 4.908002, 9.923141], [5.017516, 3.288553, 8.034928], [0.551024, 5.436102, 23.640529], [0.555604, 1.723911, 25.576501], [-0.921664, 4.234139, 25.853377], [6.413051, 2.951038, 27.968863], [0.548204, 5.728514, 27.950425], [-0.919079, 4.259084, 30.094539], [6.421389, 1.717879, 30.318815], [0.625321, 4.540173, 1.024664], [7.965789, 1.998968, 1.24894], [6.498506, 0.529538, 3.393053], [0.633659, 3.307015, 3.374616], [7.968374, 2.023913, 5.490102], [0.620906, 4.534141, 5.766978], [6.495686, 0.82195, 7.702949], [7.899394, 2.969499, 23.308551], [6.426247, 1.35005, 21.420337], [0.569896, 4.187497, 21.060325], [7.901199, 2.549173, 19.199311], [-0.886977, 5.394744, 18.825165], [0.57331, 3.748591, 16.974285], [7.929792, 1.309107, 16.595718], [-0.883082, 4.948945, 14.74776], [6.4734, 2.509461, 14.369194], [7.933687, 0.863308, 12.518314], [-0.854489, 3.708879, 12.144168], [6.476814, 2.070555, 10.283154], [0.620463, 4.908002, 9.923141], [-0.852684, 3.288553, 8.034928]]}, "relaxed_by_dft_angstrom": {"symbols": ["Ti", "Ti", "Ti", "Ti", "Ti", "Ti", "Ti", "Ti", "Ti", "Ti", "Ti", "Ti", "Ti", "Ti", "Ti", "Ti", "Ti", "Ti", "Ti", "Ti", "Ti", "Ti", "Ti", "Ti", "Ti", "Ti", "Ti", "Ti", "Ti", "Ti", "Ti", "Ti", "Ti", "Ti", "Ti", "Ti", "Ti", "Ti", "Ti", "Ti", "Ti", "Ti", "Ti", "Ti", "Ti", "Ti", "Ti", "Ti", "Ti", "Ti", "Ti", "Ti", "Ti", "Ti", "Ti", "Ti", "Ti", "Ti", "Ti", "Ti", "Ti", "Ti", "Ti", "Ti", "Ti", "Ti", "Ti", "Ti", "Ti", "Ti", "Ti", "Ti", "Ti", "Ti", "Ti", "Ti", "Ti", "Ti", "Ti", "Ti", "Ti", "Ti", "Ti", "Ti"], "cell": [[8.8053, 0.0, 0.0], [-1.46755, 5.287906, 0.0], [-0.073378, 0.969449, 31.313173]], "positions": [[3.495286, 5.414456, 23.63594], [3.494652, 1.707471, 25.536297], [2.023453, 4.215751, 25.852533], [0.554068, 2.956346, 27.962268], [3.489871, 5.748814, 27.931642], [2.02027, 4.261156, 30.074581], [0.552258, 1.728696, 30.354635], [3.559352, 4.529356, 0.988843], [2.09134, 1.996896, 1.268897], [0.621739, 0.509238, 3.411836], [3.557542, 3.301706, 3.381211], [2.088157, 2.042301, 5.490946], [3.552058, 4.550581, 5.807181], [0.616324, 0.843596, 7.707539], [2.031868, 2.946477, 23.2965], [0.565775, 1.336462, 21.414758], [3.506016, 4.17412, 21.056302], [2.039961, 2.541914, 19.194436], [2.046486, 5.387071, 18.822816], [3.515363, 3.746804, 16.9704], [2.055124, 1.305577, 16.597514], [2.056486, 4.952475, 14.745965], [0.596247, 2.511248, 14.373079], [2.065124, 0.870981, 12.520663], [2.071649, 3.716138, 12.149042], [0.605594, 2.083932, 10.287177], [3.545835, 4.92159, 9.92872], [2.079742, 3.311575, 8.046978], [6.430386, 5.414456, 23.63594], [6.429752, 1.707471, 25.536297], [4.958553, 4.215751, 25.852533], [3.489168, 2.956346, 27.962268], [6.424971, 5.748814, 27.931642], [4.95537, 4.261156, 30.074581], [3.487358, 1.728696, 30.354635], [6.494452, 4.529356, 0.988843], [5.02644, 1.996896, 1.268897], [3.556839, 0.509238, 3.411836], [6.492642, 3.301706, 3.381211], [5.023257, 2.042301, 5.490946], [6.487158, 4.550581, 5.807181], [3.551424, 0.843596, 7.707539], [4.966968, 2.946477, 23.2965], [3.500875, 1.336462, 21.414758], [6.441116, 4.17412, 21.056302], [4.975061, 2.541914, 19.194436], [4.981586, 5.387071, 18.822816], [6.450463, 3.746804, 16.9704], [4.990224, 1.305577, 16.597514], [4.991586, 4.952475, 14.745965], [3.531347, 2.511248, 14.373079], [5.000224, 0.870981, 12.520663], [5.006749, 3.716138, 12.149042], [3.540694, 2.083932, 10.287177], [6.480935, 4.92159, 9.92872], [5.014842, 3.311575, 8.046978], [0.560186, 5.414456, 23.63594], [0.559552, 1.707471, 25.536297], [-0.911647, 4.215751, 25.852533], [6.424268, 2.956346, 27.962268], [0.554771, 5.748814, 27.931642], [-0.91483, 4.261156, 30.074581], [6.422458, 1.728696, 30.354635], [0.624252, 4.529356, 0.988843], [7.96154, 1.996896, 1.268897], [6.491939, 0.509238, 3.411836], [0.622442, 3.301706, 3.381211], [7.958357, 2.042301, 5.490946], [0.616958, 4.550581, 5.807181], [6.486524, 0.843596, 7.707539], [7.902068, 2.946477, 23.2965], [6.435975, 1.336462, 21.414758], [0.570916, 4.17412, 21.056302], [7.910161, 2.541914, 19.194436], [-0.888614, 5.387071, 18.822816], [0.580263, 3.746804, 16.9704], [7.925324, 1.305577, 16.597514], [-0.878614, 4.952475, 14.745965], [6.466447, 2.511248, 14.373079], [7.935324, 0.870981, 12.520663], [-0.863451, 3.716138, 12.149042], [6.475794, 2.083932, 10.287177], [0.610735, 4.92159, 9.92872], [-0.855358, 3.311575, 8.046978]]}}, {"cell": "(10-11) twin boundary with one Ge", "site": "in place of one Ti, 0.1 Å from site 2, with like sites only 2.94 Å apart, 11 neighbours at 2.65–2.92 Å and the next at 4.05", "energy_from_the_grain_eV": -0.192, "k_mesh": [4, 6, 1], "energy_eV": -212166.2995880685, "stress_GPa": [[1.6933, -0.0353, -0.1064], [-0.0353, 0.1146, 0.3044], [-0.1064, 0.3044, 0.0273]], "total_site_moment_bohr_magnetons": 0.0, "start_made_by": "relaxation in the learned potential PET-MAD", "start_angstrom": {"symbols": ["Ti", "Ti", "Ti", "Ti", "Ti", "Ti", "Ti", "Ti", "Ti", "Ti", "Ti", "Ti", "Ti", "Ti", "Ti", "Ti", "Ti", "Ti", "Ti", "Ti", "Ti", "Ti", "Ti", "Ti", "Ti", "Ti", "Ti", "Ti", "Ti", "Ti", "Ti", "Ti", "Ti", "Ti", "Ti", "Ti", "Ti", "Ti", "Ti", "Ti", "Ti", "Ti", "Ti", "Ti", "Ti", "Ti", "Ti", "Ti", "Ti", "Ti", "Ti", "Ti", "Ti", "Ti", "Ti", "Ti", "Ti", "Ti", "Ti", "Ti", "Ti", "Ti", "Ti", "Ti", "Ti", "Ti", "Ge", "Ti", "Ti", "Ti", "Ti", "Ti", "Ti", "Ti", "Ti", "Ti", "Ti", "Ti", "Ti", "Ti", "Ti", "Ti", "Ti", "Ti"], "cell": [[8.8053, 0.0, 0.0], [-1.46755, 5.287906, 0.0], [-0.073378, 0.969449, 31.313173]], "positions": [[3.498735, 5.435583, 23.646635], [3.505826, 1.723519, 25.561825], [2.033116, 4.234573, 25.875874], [0.553343, 2.968722, 28.000436], [3.494184, 5.766717, 27.98952], [2.007518, 4.25674, 30.110745], [0.564819, 1.750601, 30.43108], [3.598919, 4.508971, 0.937481], [2.111447, 1.968671, 1.371265], [0.65854, 0.424039, 3.419964], [3.501306, 3.228388, 3.389329], [2.107749, 2.010523, 5.40931], [3.58558, 4.529628, 5.877101], [0.626361, 0.859578, 7.650167], [2.034079, 2.964958, 23.316268], [0.571, 1.357563, 21.421912], [3.508508, 4.192618, 21.066321], [2.043522, 2.562845, 19.195462], [2.048307, 5.405343, 18.827163], [3.516736, 3.766461, 16.964916], [2.05583, 1.32244, 16.594826], [2.057079, 4.969948, 14.735109], [0.596247, 2.526918, 14.367249], [2.062438, 0.885549, 12.50653], [2.069572, 3.730629, 12.13186], [0.602569, 2.092689, 10.258483], [3.541217, 4.934274, 9.89734], [2.065331, 3.308405, 8.020374], [6.436849, 5.435234, 23.649702], [6.431178, 1.726159, 25.551512], [4.959909, 4.242103, 25.877234], [3.485887, 2.968839, 27.980949], [6.437313, 5.764788, 27.971874], [4.965147, 4.243611, 30.085891], [3.464985, 1.739418, 30.412163], [6.470604, 4.503048, 0.959353], [5.033517, 1.973717, 1.34971], [3.555209, 0.334093, 3.429983], [6.579241, 3.254606, 3.393598], [5.028747, 2.018948, 5.434935], [6.463739, 4.522909, 5.862291], [3.528817, 0.850147, 7.670396], [4.970162, 2.965844, 23.31562], [3.504336, 1.358324, 21.423089], [6.443125, 4.193637, 21.066764], [4.978338, 2.562514, 19.195074], [4.982888, 5.405673, 18.826479], [6.452536, 3.764795, 16.964221], [4.99016, 1.323226, 16.593609], [4.992594, 4.968516, 14.734192], [3.53113, 2.527663, 14.36207], [4.997845, 0.884212, 12.504576], [5.004601, 3.733741, 12.127647], [3.536985, 2.090808, 10.272174], [6.485984, 4.932516, 9.901087], [5.014638, 3.299083, 8.050701], [0.563849, 5.436701, 23.654228], [0.561447, 1.724373, 25.570925], [-0.909102, 4.235481, 25.868834], [6.434145, 2.972344, 27.967909], [0.560015, 5.763473, 27.956263], [-0.894194, 4.272251, 30.11619], [6.445282, 1.747997, 30.37444], [0.615434, 4.499601, 1.047467], [7.938823, 1.980194, 1.357335], [6.467623, 0.3731, 3.432581], [0.6128, 3.192063, 3.395508], [7.938913, 2.021574, 5.425173], [0.601264, 4.5202, 5.7633], [6.499121, 0.863267, 7.699761], [7.908575, 2.965255, 23.312057], [6.439122, 1.358301, 21.42289], [0.574591, 4.193292, 21.068713], [7.913008, 2.561974, 19.197], [-0.887264, 5.405094, 18.826798], [0.582467, 3.765646, 16.967607], [7.925356, 1.322323, 16.595223], [-0.878361, 4.969248, 14.737071], [6.466212, 2.526279, 14.36005], [7.940681, 0.884099, 12.504927], [-0.860212, 3.728813, 12.135459], [6.480943, 2.090727, 10.283481], [0.609397, 4.934931, 9.907834], [-0.841784, 3.320186, 8.017509]]}, "relaxed_by_dft_angstrom": {"symbols": ["Ti", "Ti", "Ti", "Ti", "Ti", "Ti", "Ti", "Ti", "Ti", "Ti", "Ti", "Ti", "Ti", "Ti", "Ti", "Ti", "Ti", "Ti", "Ti", "Ti", "Ti", "Ti", "Ti", "Ti", "Ti", "Ti", "Ti", "Ti", "Ti", "Ti", "Ti", "Ti", "Ti", "Ti", "Ti", "Ti", "Ti", "Ti", "Ti", "Ti", "Ti", "Ti", "Ti", "Ti", "Ti", "Ti", "Ti", "Ti", "Ti", "Ti", "Ti", "Ti", "Ti", "Ti", "Ti", "Ti", "Ti", "Ti", "Ti", "Ti", "Ti", "Ti", "Ti", "Ti", "Ti", "Ti", "Ge", "Ti", "Ti", "Ti", "Ti", "Ti", "Ti", "Ti", "Ti", "Ti", "Ti", "Ti", "Ti", "Ti", "Ti", "Ti", "Ti", "Ti"], "cell": [[8.8053, 0.0, 0.0], [-1.46755, 5.287906, 0.0], [-0.073378, 0.969449, 31.313173]], "positions": [[3.499777, 5.423997, 23.64882], [3.505226, 1.718564, 25.559368], [2.036879, 4.225207, 25.874618], [0.560735, 2.95674, 28.001173], [3.488071, 5.757101, 27.992172], [2.000314, 4.254508, 30.119132], [0.569115, 1.721502, 30.402046], [3.603825, 4.5027, 0.937711], [2.111112, 1.966659, 1.349974], [0.649937, 0.484115, 3.414838], [3.531133, 3.267904, 3.380802], [2.109499, 2.019331, 5.417395], [3.589442, 4.537536, 5.86158], [0.629013, 0.856495, 7.672694], [2.036388, 2.953978, 23.313894], [0.57257, 1.345885, 21.422014], [3.513261, 4.183258, 21.066689], [2.04501, 2.554823, 19.198847], [2.04998, 5.398393, 18.83086], [3.518541, 3.761014, 16.96915], [2.057181, 1.31806, 16.597437], [2.057834, 4.96863, 14.737172], [0.594387, 2.524405, 14.370587], [2.06354, 0.88844, 12.511647], [2.065026, 3.72856, 12.136514], [0.597287, 2.09285, 10.265519], [3.538261, 4.941715, 9.892343], [2.058722, 3.320813, 8.016972], [6.441671, 5.424747, 23.652568], [6.434072, 1.716564, 25.552922], [4.96249, 4.226405, 25.886733], [3.4861, 2.959892, 27.986765], [6.435367, 5.75416, 27.976045], [4.960421, 4.243455, 30.088246], [3.464212, 1.723122, 30.390293], [6.456095, 4.495313, 0.955276], [5.031006, 1.966667, 1.321447], [3.547285, 0.415431, 3.437108], [6.572498, 3.272138, 3.386342], [5.03512, 2.031766, 5.444812], [6.450218, 4.535926, 5.854445], [3.520885, 0.844856, 7.67196], [4.973568, 2.957591, 23.319817], [3.508963, 1.347863, 21.42672], [6.445476, 4.18322, 21.068496], [4.981768, 2.553933, 19.196959], [4.986952, 5.397912, 18.830061], [6.453229, 3.760271, 16.96503], [4.991338, 1.318137, 16.597483], [4.992951, 4.967142, 14.73636], [3.531233, 2.526167, 14.367543], [4.99106, 0.885283, 12.501117], [5.000588, 3.73244, 12.131778], [3.531758, 2.102202, 10.263239], [6.475355, 4.93076, 9.902885], [5.004244, 3.304832, 8.040666], [0.565266, 5.425071, 23.657946], [0.563904, 1.720679, 25.566591], [-0.910181, 4.226376, 25.87251], [6.436894, 2.957539, 27.975016], [0.558297, 5.748668, 27.95586], [-0.888964, 4.256664, 30.119611], [6.433385, 1.73818, 30.359304], [0.615333, 4.535658, 1.085303], [7.954159, 1.967651, 1.327101], [6.480963, 0.414504, 3.421587], [0.622657, 3.228142, 3.393398], [7.946548, 2.027294, 5.446594], [0.588819, 4.553032, 5.726371], [6.490765, 0.865256, 7.713459], [7.911809, 2.95467, 23.312593], [6.441073, 1.347936, 21.427053], [0.578078, 4.183269, 21.070593], [7.915825, 2.554296, 19.199218], [-0.884663, 5.397204, 18.8276], [0.585817, 3.76077, 16.969164], [7.926241, 1.318833, 16.597274], [-0.878885, 4.96548, 14.73964], [6.463392, 2.523098, 14.360419], [7.938994, 0.886412, 12.504739], [-0.862451, 3.731251, 12.137351], [6.478647, 2.096909, 10.28534], [0.609135, 4.934937, 9.920065], [-0.844351, 3.332693, 8.02119]]}}, {"cell": "(10-11) twin boundary with one Ge", "site": "in place of one Ti, 0.0 Å from site 8, with like sites only 2.86 Å apart, 12 neighbours at 2.79–2.89 Å and the next at 4.18", "energy_from_the_grain_eV": -0.144, "k_mesh": [4, 6, 1], "energy_eV": -212166.25366699693, "stress_GPa": [[2.1164, -0.0589, -0.0955], [-0.0589, 0.2132, 0.2982], [-0.0955, 0.2982, -0.038]], "total_site_moment_bohr_magnetons": 0.0, "start_made_by": "relaxation in the learned potential PET-MAD", "start_angstrom": {"symbols": ["Ti", "Ti", "Ti", "Ti", "Ti", "Ti", "Ti", "Ti", "Ti", "Ti", "Ti", "Ti", "Ti", "Ti", "Ti", "Ti", "Ti", "Ti", "Ti", "Ti", "Ti", "Ti", "Ti", "Ti", "Ti", "Ti", "Ti", "Ti", "Ti", "Ti", "Ti", "Ti", "Ti", "Ti", "Ti", "Ti", "Ti", "Ti", "Ti", "Ti", "Ti", "Ti", "Ti", "Ti", "Ti", "Ti", "Ti", "Ti", "Ti", "Ti", "Ti", "Ti", "Ti", "Ti", "Ti", "Ti", "Ti", "Ti", "Ti", "Ti", "Ti", "Ti", "Ti", "Ti", "Ti", "Ti", "Ti", "Ti", "Ti", "Ti", "Ti", "Ge", "Ti", "Ti", "Ti", "Ti", "Ti", "Ti", "Ti", "Ti", "Ti", "Ti", "Ti", "Ti"], "cell": [[8.8053, 0.0, 0.0], [-1.46755, 5.287906, 0.0], [-0.073378, 0.969449, 31.313173]], "positions": [[3.557834, 5.406561, 23.610356], [3.503344, 1.721173, 25.480969], [2.030041, 4.23338, 25.811125], [0.552124, 2.960985, 27.921634], [3.501013, 5.747745, 27.920128], [2.025463, 4.254277, 30.052196], [0.558257, 1.729409, 30.331157], [3.562978, 4.522732, 0.982394], [2.094597, 1.991597, 1.258832], [0.628823, 0.500404, 3.41255], [3.555327, 3.291636, 3.383465], [2.090243, 2.032045, 5.503217], [3.553257, 4.54085, 5.813834], [0.617677, 0.834155, 7.725631], [2.032038, 2.988874, 23.250986], [0.535861, 1.368293, 21.387939], [3.504937, 4.286792, 21.023962], [2.032402, 2.5467, 19.235746], [2.01376, 5.384887, 18.784953], [3.543113, 3.744303, 17.022937], [2.05081, 1.313057, 16.605304], [2.059664, 4.941079, 14.79167], [0.586198, 2.50244, 14.39521], [2.066643, 0.859798, 12.55679], [2.073513, 3.707734, 12.180869], [0.605385, 2.075556, 10.313349], [3.547318, 4.910828, 9.955591], [2.081069, 3.302533, 8.064283], [6.380111, 5.412393, 23.590775], [6.432993, 1.713249, 25.576228], [4.96849, 4.230074, 25.806776], [3.496333, 2.956276, 27.932061], [6.434282, 5.756385, 27.927423], [4.959166, 4.261256, 30.063974], [3.49435, 1.725808, 30.33702], [6.50184, 4.522762, 0.980872], [5.028481, 1.991337, 1.265654], [3.560982, 0.499902, 3.411137], [6.492113, 3.293331, 3.384241], [5.024436, 2.031924, 5.500068], [6.488852, 4.5406, 5.816467], [3.55283, 0.832755, 7.726365], [5.017993, 2.903889, 23.28809], [3.527991, 1.414672, 21.383629], [6.381424, 4.184172, 21.087266], [4.96097, 2.553967, 19.288938], [4.998017, 5.39789, 18.905436], [6.440273, 3.721163, 17.047985], [5.001001, 1.302557, 16.649785], [4.993453, 4.942499, 14.786026], [3.535378, 2.505401, 14.408506], [5.002662, 0.861721, 12.55382], [5.010205, 3.7043, 12.182855], [3.541294, 2.074546, 10.311759], [6.480443, 4.911251, 9.951346], [5.014301, 3.302457, 8.060244], [0.573994, 5.450394, 23.586729], [0.559132, 1.722436, 25.471168], [-0.909611, 4.230883, 25.79851], [6.430337, 2.973088, 27.958217], [0.558846, 5.754694, 27.906878], [-0.904884, 4.260189, 30.064491], [6.426307, 1.730854, 30.353], [0.628731, 4.523991, 0.981435], [7.968865, 1.992268, 1.266589], [6.496334, 0.499765, 3.410832], [0.623348, 3.292791, 3.382765], [7.960022, 2.032104, 5.500066], [0.618337, 4.540886, 5.815123], [6.486143, 0.833432, 7.723287], [7.877422, 2.986316, 23.224045], [6.455363, 1.365306, 21.425474], [0.609818, 4.249829, 21.04386], [7.929463, 2.53251, 19.279952], [-0.870928, 5.369739, 18.81571], [0.562486, 3.72664, 16.984274], [7.916499, 1.283277, 16.657375], [-0.886597, 4.942826, 14.783504], [6.469513, 2.501372, 14.426209], [7.929613, 0.863208, 12.545562], [-0.869793, 3.706168, 12.179841], [6.47532, 2.076073, 10.304737], [0.61021, 4.911709, 9.955279], [-0.854155, 3.302753, 8.061235]]}, "relaxed_by_dft_angstrom": {"symbols": ["Ti", "Ti", "Ti", "Ti", "Ti", "Ti", "Ti", "Ti", "Ti", "Ti", "Ti", "Ti", "Ti", "Ti", "Ti", "Ti", "Ti", "Ti", "Ti", "Ti", "Ti", "Ti", "Ti", "Ti", "Ti", "Ti", "Ti", "Ti", "Ti", "Ti", "Ti", "Ti", "Ti", "Ti", "Ti", "Ti", "Ti", "Ti", "Ti", "Ti", "Ti", "Ti", "Ti", "Ti", "Ti", "Ti", "Ti", "Ti", "Ti", "Ti", "Ti", "Ti", "Ti", "Ti", "Ti", "Ti", "Ti", "Ti", "Ti", "Ti", "Ti", "Ti", "Ti", "Ti", "Ti", "Ti", "Ti", "Ti", "Ti", "Ti", "Ti", "Ge", "Ti", "Ti", "Ti", "Ti", "Ti", "Ti", "Ti", "Ti", "Ti", "Ti", "Ti", "Ti"], "cell": [[8.8053, 0.0, 0.0], [-1.46755, 5.287906, 0.0], [-0.073378, 0.969449, 31.313173]], "positions": [[3.558131, 5.30636, 23.561318], [3.526227, 1.71404, 25.47299], [2.043616, 4.228134, 25.84285], [0.551941, 2.962507, 27.94345], [3.497219, 5.732846, 27.963814], [2.013691, 4.261792, 30.062072], [0.55266, 1.724801, 30.344778], [3.558657, 4.527755, 0.980143], [2.086738, 2.003461, 1.261273], [0.619963, 0.514222, 3.416122], [3.553613, 3.305735, 3.381144], [2.082616, 2.047966, 5.501291], [3.548214, 4.553399, 5.812604], [0.615058, 0.846778, 7.723623], [1.970221, 2.935695, 23.279559], [0.515273, 1.259414, 21.349418], [3.500417, 4.327691, 20.895343], [2.016353, 2.549456, 19.214109], [1.95199, 5.398193, 18.829274], [3.535045, 3.769608, 17.063741], [2.09458, 1.30834, 16.599953], [2.059834, 4.932166, 14.774068], [0.574299, 2.508158, 14.373784], [2.07283, 0.865592, 12.551128], [2.081711, 3.712822, 12.167011], [0.60099, 2.087492, 10.311522], [3.544937, 4.922377, 9.951265], [2.076084, 3.317006, 8.061885], [6.396705, 5.490173, 23.618125], [6.397721, 1.647633, 25.608023], [4.969856, 4.18862, 25.869246], [3.491016, 2.929897, 27.934585], [6.448483, 5.736823, 27.912789], [4.966563, 4.255166, 30.064364], [3.480722, 1.732646, 30.345514], [6.49692, 4.52839, 0.991759], [5.023507, 1.996824, 1.265696], [3.552808, 0.514782, 3.418363], [6.489147, 3.305532, 3.387644], [5.020586, 2.047287, 5.497975], [6.482922, 4.554784, 5.819202], [3.547256, 0.845924, 7.716497], [5.121506, 2.85688, 23.392088], [3.566701, 1.498619, 21.43751], [6.268137, 4.133899, 21.150792], [4.991479, 2.482876, 19.235452], [5.108749, 5.380008, 18.902933], [6.437991, 3.730139, 16.984548], [4.988006, 1.305493, 16.60309], [5.004342, 4.936037, 14.765328], [3.532482, 2.508091, 14.42625], [4.995863, 0.872027, 12.549793], [4.994233, 3.71103, 12.16683], [3.53784, 2.081717, 10.297973], [6.47887, 4.923385, 9.93768], [5.007761, 3.315863, 8.058544], [0.587967, 5.427561, 23.628238], [0.581645, 1.701877, 25.531452], [-0.932923, 4.179148, 25.776987], [6.441672, 2.954375, 27.965982], [0.538867, 5.743051, 27.895217], [-0.906513, 4.258219, 30.08312], [6.430903, 1.725328, 30.358585], [0.62699, 4.535311, 0.991788], [7.963267, 1.998285, 1.27143], [6.487717, 0.513124, 3.41272], [0.620886, 3.305363, 3.385304], [7.953428, 2.04698, 5.496965], [0.611291, 4.554208, 5.815839], [6.477485, 0.846402, 7.720653], [7.913827, 3.025559, 23.141509], [6.445429, 1.345151, 21.428336], [0.694331, 4.22389, 21.083108], [7.916675, 2.603338, 19.310605], [-0.873347, 5.408075, 18.733397], [0.594439, 3.712551, 16.961857], [7.897557, 1.297928, 16.66628], [-0.885933, 4.958203, 14.792405], [6.487756, 2.504852, 14.388132], [7.931059, 0.86212, 12.527609], [-0.868227, 3.715299, 12.180321], [6.474046, 2.086695, 10.305244], [0.60156, 4.92318, 9.94928], [-0.858442, 3.313438, 8.057484]]}}, {"cell": "(10-11) twin boundary with one Ge", "site": "in place of one Ti, 0.0 Å from site 6, with like sites only 2.94 Å apart, 12 neighbours at 2.76–2.91 Å and the next at 4.16", "energy_from_the_grain_eV": -0.109, "k_mesh": [4, 6, 1], "energy_eV": -212166.21977669527, "stress_GPa": [[2.1966, -0.0509, -0.1038], [-0.0509, 0.1697, 0.366], [-0.1038, 0.366, -0.0805]], "total_site_moment_bohr_magnetons": 0.0, "start_made_by": "relaxation in the learned potential PET-MAD", "start_angstrom": {"symbols": ["Ti", "Ti", "Ti", "Ti", "Ti", "Ti", "Ti", "Ti", "Ti", "Ti", "Ti", "Ti", "Ti", "Ti", "Ti", "Ti", "Ti", "Ti", "Ti", "Ti", "Ti", "Ti", "Ti", "Ti", "Ti", "Ti", "Ti", "Ti", "Ti", "Ti", "Ti", "Ti", "Ti", "Ti", "Ti", "Ti", "Ti", "Ti", "Ti", "Ti", "Ti", "Ti", "Ti", "Ti", "Ti", "Ti", "Ti", "Ti", "Ti", "Ti", "Ti", "Ti", "Ti", "Ti", "Ti", "Ti", "Ti", "Ti", "Ti", "Ti", "Ti", "Ti", "Ti", "Ti", "Ti", "Ti", "Ti", "Ge", "Ti", "Ti", "Ti", "Ti", "Ti", "Ti", "Ti", "Ti", "Ti", "Ti", "Ti", "Ti", "Ti", "Ti", "Ti", "Ti"], "cell": [[8.8053, 0.0, 0.0], [-1.46755, 5.287906, 0.0], [-0.073378, 0.969449, 31.313173]], "positions": [[3.497234, 5.427381, 23.642686], [3.498475, 1.712504, 25.563055], [2.027058, 4.22236, 25.866373], [0.557877, 2.96529, 27.980975], [3.493693, 5.750497, 27.963876], [2.020431, 4.259847, 30.120443], [0.555414, 1.733408, 30.379426], [3.571977, 4.505608, 1.045024], [2.081007, 1.990644, 1.345789], [0.577947, 0.494985, 3.479037], [3.555047, 3.254803, 3.43897], [2.05891, 1.955782, 5.516591], [3.510195, 4.447502, 5.862105], [0.627131, 0.83927, 7.610493], [2.036923, 2.955157, 23.308141], [0.569675, 1.350932, 21.416054], [3.50808, 4.185236, 21.058762], [2.042843, 2.558273, 19.183475], [2.048897, 5.400478, 18.814711], [3.518451, 3.763328, 16.951603], [2.056241, 1.32141, 16.580765], [2.056857, 4.968411, 14.723054], [0.59566, 2.527916, 14.349462], [2.061589, 0.8837, 12.494156], [2.067398, 3.737264, 12.111117], [0.595093, 2.091802, 10.24645], [3.564729, 4.952441, 9.92096], [2.121333, 3.305518, 8.104185], [6.432492, 5.425289, 23.64358], [6.432948, 1.713589, 25.55312], [4.959731, 4.22356, 25.866106], [3.48915, 2.963081, 27.995284], [6.426351, 5.752518, 27.958431], [4.962227, 4.251611, 30.122724], [3.491161, 1.733599, 30.403495], [6.494383, 4.533962, 1.027913], [5.038452, 1.972217, 1.343888], [3.561829, 0.446047, 3.474769], [6.526035, 3.290147, 3.412042], [5.061165, 1.996586, 5.519819], [6.541005, 4.530995, 5.792224], [3.565935, 0.844894, 7.684744], [4.967584, 2.955559, 23.306628], [3.503389, 1.35055, 21.411169], [6.443197, 4.186314, 21.058998], [4.977839, 2.557637, 19.183961], [4.982544, 5.400813, 18.81706], [6.454599, 3.762896, 16.956407], [4.991486, 1.320699, 16.579401], [5.00035, 4.968415, 14.724002], [3.531321, 2.530152, 14.343385], [5.014277, 0.885823, 12.509845], [5.018053, 3.734306, 12.118365], [3.544987, 2.080221, 10.298749], [6.493802, 4.955358, 9.856786], [4.998716, 3.321862, 8.081154], [0.564739, 5.425491, 23.644348], [0.561158, 1.715186, 25.55183], [-0.908726, 4.225045, 25.870347], [6.419187, 2.96033, 27.982378], [0.564641, 5.756102, 27.959064], [-0.913491, 4.263106, 30.086315], [6.421544, 1.72141, 30.383759], [0.614994, 4.524342, 1.026638], [7.96039, 2.004435, 1.268528], [6.53597, 0.465683, 3.519123], [0.57516, 3.29198, 3.419155], [7.949813, 2.029841, 5.466462], [0.640592, 4.414287, 5.893893], [6.473076, 0.856041, 7.619366], [7.904355, 2.95599, 23.307812], [6.438413, 1.350652, 21.41403], [0.573952, 4.185676, 21.060144], [7.913931, 2.557393, 19.188517], [-0.885339, 5.400258, 18.820077], [0.581525, 3.7642, 16.953055], [7.928747, 1.319662, 16.589186], [-0.880007, 4.971069, 14.720756], [6.474197, 2.525871, 14.356695], [7.933692, 0.887715, 12.476735], [-0.863704, 3.73473, 12.117822], [6.48915, 2.109985, 10.235526], [0.584716, 4.933284, 9.876332], [-0.879363, 3.303645, 7.978287]]}, "relaxed_by_dft_angstrom": {"symbols": ["Ti", "Ti", "Ti", "Ti", "Ti", "Ti", "Ti", "Ti", "Ti", "Ti", "Ti", "Ti", "Ti", "Ti", "Ti", "Ti", "Ti", "Ti", "Ti", "Ti", "Ti", "Ti", "Ti", "Ti", "Ti", "Ti", "Ti", "Ti", "Ti", "Ti", "Ti", "Ti", "Ti", "Ti", "Ti", "Ti", "Ti", "Ti", "Ti", "Ti", "Ti", "Ti", "Ti", "Ti", "Ti", "Ti", "Ti", "Ti", "Ti", "Ti", "Ti", "Ti", "Ti", "Ti", "Ti", "Ti", "Ti", "Ti", "Ti", "Ti", "Ti", "Ti", "Ti", "Ti", "Ti", "Ti", "Ti", "Ge", "Ti", "Ti", "Ti", "Ti", "Ti", "Ti", "Ti", "Ti", "Ti", "Ti", "Ti", "Ti", "Ti", "Ti", "Ti", "Ti"], "cell": [[8.8053, 0.0, 0.0], [-1.46755, 5.287906, 0.0], [-0.073378, 0.969449, 31.313173]], "positions": [[3.500263, 5.417357, 23.640964], [3.503047, 1.708331, 25.551194], [2.030768, 4.215155, 25.861574], [0.564125, 2.962069, 27.980672], [3.491837, 5.749361, 27.953114], [2.01779, 4.272261, 30.111583], [0.55381, 1.744877, 30.379431], [3.569352, 4.537187, 1.02121], [2.097246, 2.026831, 1.321088], [0.55533, 0.546774, 3.387333], [3.562358, 3.29109, 3.415602], [2.039813, 1.908812, 5.501137], [3.492815, 4.442548, 5.836227], [0.607861, 0.863096, 7.655389], [2.039847, 2.946693, 23.303315], [0.57184, 1.339696, 21.417247], [3.513338, 4.177662, 21.058974], [2.045833, 2.550258, 19.193247], [2.050752, 5.393361, 18.82062], [3.52216, 3.758429, 16.959989], [2.057474, 1.319117, 16.595574], [2.048844, 4.965435, 14.734689], [0.596206, 2.523031, 14.359014], [2.0569, 0.884692, 12.486177], [2.064847, 3.74165, 12.123742], [0.598918, 2.086782, 10.278485], [3.540751, 4.944501, 9.941754], [2.147612, 3.283977, 8.078384], [6.437147, 5.416655, 23.643155], [6.433678, 1.710456, 25.544603], [4.962461, 4.218927, 25.862925], [3.492722, 2.961551, 27.981946], [6.424886, 5.753987, 27.941898], [4.963915, 4.261253, 30.103779], [3.482712, 1.745502, 30.381605], [6.483928, 4.548476, 1.012108], [5.027288, 2.002834, 1.304973], [3.585196, 0.499135, 3.465761], [6.523704, 3.289372, 3.397859], [5.098747, 2.018004, 5.550923], [6.571415, 4.558857, 5.733863], [3.576848, 0.829942, 7.699316], [4.97218, 2.948545, 23.304471], [3.508432, 1.340853, 21.414474], [6.446978, 4.17687, 21.058209], [4.979194, 2.549598, 19.188378], [4.985647, 5.395436, 18.822667], [6.454125, 3.757541, 16.968898], [4.991962, 1.315216, 16.585651], [4.995365, 4.965708, 14.731083], [3.524272, 2.526302, 14.353253], [5.016506, 0.883746, 12.525499], [5.009613, 3.722105, 12.12294], [3.516698, 2.076042, 10.302046], [6.492765, 4.937932, 9.923563], [5.002726, 3.285824, 8.12411], [0.567999, 5.416651, 23.64499], [0.565585, 1.709827, 25.547923], [-0.906101, 4.217237, 25.868348], [6.425275, 2.962995, 27.974057], [0.56388, 5.753062, 27.942881], [-0.912431, 4.283118, 30.073002], [6.424413, 1.73426, 30.361258], [0.624397, 4.549915, 1.026442], [7.951907, 2.021596, 1.24232], [6.519553, 0.502251, 3.501681], [0.587681, 3.353535, 3.432752], [7.958146, 2.018651, 5.469271], [0.642708, 4.377648, 5.948112], [6.488439, 0.795427, 7.638962], [7.909921, 2.948147, 23.305243], [6.442714, 1.340857, 21.417544], [0.577881, 4.177644, 21.061327], [7.919059, 2.549985, 19.192286], [-0.882307, 5.39402, 18.82269], [0.58289, 3.758981, 16.960975], [7.926686, 1.315601, 16.593378], [-0.871002, 4.969443, 14.738756], [6.469123, 2.529653, 14.37214], [7.920619, 0.884581, 12.515073], [-0.871485, 3.733429, 12.140614], [6.489772, 2.095623, 10.247429], [0.586718, 4.911897, 9.861552], [-0.950398, 3.300121, 7.989274]]}}, {"cell": "clean Σ7(0001) twist boundary", "k_mesh": [5, 5, 1], "energy_eV": -210364.32520815844, "stress_GPa": [[0.4088, 0.0046, 0.0438], [0.0046, 0.4026, -0.0083], [0.0438, -0.0083, -0.0734]], "total_site_moment_bohr_magnetons": 0.0, "start_made_by": "relaxation in the learned potential PET-MAD", "start_angstrom": {"symbols": ["Ti", "Ti", "Ti", "Ti", "Ti", "Ti", "Ti", "Ti", "Ti", "Ti", "Ti", "Ti", "Ti", "Ti", "Ti", "Ti", "Ti", "Ti", "Ti", "Ti", "Ti", "Ti", "Ti", "Ti", "Ti", "Ti", "Ti", "Ti", "Ti", "Ti", "Ti", "Ti", "Ti", "Ti", "Ti", "Ti", "Ti", "Ti", "Ti", "Ti", "Ti", "Ti", "Ti", "Ti", "Ti", "Ti", "Ti", "Ti", "Ti", "Ti", "Ti", "Ti", "Ti", "Ti", "Ti", "Ti", "Ti", "Ti", "Ti", "Ti", "Ti", "Ti", "Ti", "Ti", "Ti", "Ti", "Ti", "Ti", "Ti", "Ti", "Ti", "Ti", "Ti", "Ti", "Ti", "Ti", "Ti", "Ti", "Ti", "Ti", "Ti", "Ti", "Ti", "Ti"], "cell": [[7.33775, 2.541871, 0.0], [1.46755, 7.625613, 0.0], [-0.807153, 4.109358, 27.962689]], "positions": [[0.026623, 4.550749, 22.176398], [5.825414, 6.242931, 24.492771], [1.443164, 7.153359, 22.154396], [-0.039264, 6.23098, 24.472934], [2.839313, 9.519885, 22.172895], [1.373653, 8.772107, 24.494245], [2.772875, 4.527202, 22.146873], [2.87773, 11.276286, 24.491378], [4.385766, 6.988224, 22.151148], [2.867953, 6.221687, 24.470263], [5.801226, 9.612466, 22.259482], [4.328165, 8.735731, 24.47146], [7.204472, 12.22364, 22.175711], [5.783534, 11.327519, 24.471704], [-0.05712, 4.52746, 26.816563], [8.087363, 9.731562, 1.180415], [1.414667, 7.071048, 26.822029], [0.752149, 2.10999, 1.174958], [2.874695, 9.606024, 26.821847], [2.220345, 4.650887, 1.187647], [4.339095, 12.153985, 26.8162], [3.68633, 7.198532, 1.180938], [4.343913, 7.060491, 26.81604], [3.691148, 2.105037, 1.180778], [5.809898, 9.608135, 26.809331], [5.155548, 4.652999, 1.175131], [7.278094, 12.149033, 26.82202], [6.615577, 7.187975, 1.174949], [2.20483, 8.016091, 3.504207], [8.003621, 9.708273, 5.82058], [2.246709, 2.931503, 3.525274], [0.825771, 2.035382, 5.821267], [3.702078, 5.523291, 3.525518], [2.229017, 4.646557, 5.737496], [5.16229, 8.037336, 3.526715], [3.644477, 7.270799, 5.84583], [5.152513, 2.982736, 3.5056], [5.257368, 9.73182, 5.850105], [6.65659, 5.486916, 3.502733], [5.19093, 4.739137, 5.824083], [8.069507, 8.028043, 3.524044], [6.587079, 7.105664, 5.842582], [1.187914, 5.883676, 19.805427], [6.852117, 8.249996, 17.506863], [4.00826, 4.930708, 19.802612], [2.271343, 4.645324, 17.484077], [0.864103, 8.848567, 19.831449], [6.462654, 11.196822, 17.506618], [3.422934, 7.851151, 19.801925], [1.804136, 7.528878, 17.486944], [6.150036, 6.64869, 19.827175], [4.536603, 6.490963, 17.485551], [3.073543, 10.793614, 19.823926], [-0.062819, 2.831692, 17.508059], [5.809677, 9.610839, 19.71884], [4.107738, 9.386911, 17.505388], [1.18703, 5.976793, 15.156475], [6.843214, 8.282229, 12.840503], [3.912207, 4.888755, 15.156302], [2.230226, 4.648986, 12.827987], [8.110665, 11.428146, 15.162122], [6.428339, 11.178031, 12.840684], [3.492051, 7.798444, 15.161759], [1.814521, 7.558761, 12.834696], [6.215722, 6.700261, 15.162282], [4.538192, 6.460579, 12.835219], [1.601905, 3.080992, 15.156294], [-0.080422, 2.830876, 12.834856], [5.800017, 9.610037, 15.168991], [4.118037, 9.370268, 12.840676], [1.178126, 6.009026, 10.490115], [6.842329, 8.375347, 8.191551], [3.922505, 4.872112, 10.49159], [2.220566, 4.648183, 8.278138], [8.093062, 11.42733, 10.488919], [4.9567, 3.465408, 8.173052], [3.493641, 7.768059, 10.511427], [1.880207, 7.610332, 8.169803], [6.226108, 6.730145, 10.510034], [4.607309, 6.407872, 8.195053], [1.567589, 3.0622, 10.49036], [7.16614, 5.410455, 8.165529], [5.7589, 9.613698, 10.512901], [4.021983, 9.328314, 8.194366]]}, "relaxed_by_dft_angstrom": {"symbols": ["Ti", "Ti", "Ti", "Ti", "Ti", "Ti", "Ti", "Ti", "Ti", "Ti", "Ti", "Ti", "Ti", "Ti", "Ti", "Ti", "Ti", "Ti", "Ti", "Ti", "Ti", "Ti", "Ti", "Ti", "Ti", "Ti", "Ti", "Ti", "Ti", "Ti", "Ti", "Ti", "Ti", "Ti", "Ti", "Ti", "Ti", "Ti", "Ti", "Ti", "Ti", "Ti", "Ti", "Ti", "Ti", "Ti", "Ti", "Ti", "Ti", "Ti", "Ti", "Ti", "Ti", "Ti", "Ti", "Ti", "Ti", "Ti", "Ti", "Ti", "Ti", "Ti", "Ti", "Ti", "Ti", "Ti", "Ti", "Ti", "Ti", "Ti", "Ti", "Ti", "Ti", "Ti", "Ti", "Ti", "Ti", "Ti", "Ti", "Ti", "Ti", "Ti", "Ti", "Ti"], "cell": [[7.33775, 2.541871, 0.0], [1.46755, 7.625613, 0.0], [-0.807153, 4.109358, 27.962689]], "positions": [[0.007538, 4.531087, 22.194856], [5.830472, 6.239214, 24.503041], [1.451933, 7.139139, 22.212168], [-0.025719, 6.205534, 24.46635], [2.840224, 9.545436, 22.193443], [1.378052, 8.770845, 24.504069], [2.784829, 4.533236, 22.210653], [2.882158, 11.272352, 24.502992], [4.376082, 6.989799, 22.211891], [2.869798, 6.218972, 24.490351], [5.806058, 9.609981, 22.290383], [4.308313, 8.737464, 24.465899], [7.233891, 12.211301, 22.194242], [5.804477, 11.345759, 24.466899], [-0.050602, 4.526741, 26.825124], [8.080845, 9.732282, 1.171854], [1.408092, 7.073894, 26.839852], [0.749481, 2.105907, 1.159146], [2.868053, 9.599207, 26.83786], [2.221505, 4.652288, 1.194995], [4.342495, 12.149384, 26.834923], [3.684075, 7.195319, 1.170644], [4.346168, 7.063703, 26.826334], [3.687748, 2.109639, 1.162055], [5.808738, 9.606734, 26.801983], [5.16219, 4.659815, 1.159118], [7.280762, 12.153115, 26.837832], [6.622151, 7.185128, 1.157126], [2.199771, 8.019809, 3.493937], [8.022705, 9.727936, 5.802122], [2.225766, 2.913264, 3.530079], [0.796352, 2.047722, 5.802736], [3.72193, 5.521559, 3.531079], [2.224185, 4.649041, 5.706595], [5.160445, 8.040051, 3.506627], [3.654161, 7.269223, 5.785087], [5.148085, 2.986671, 3.493986], [5.245414, 9.725786, 5.786325], [6.652191, 5.488178, 3.492909], [5.190019, 4.713587, 5.803535], [8.055962, 8.053489, 3.530628], [6.578311, 7.119883, 5.78481], [1.196551, 5.907739, 19.784879], [6.871194, 8.244237, 17.512423], [3.976363, 4.930169, 19.78408], [2.26679, 4.645786, 17.474254], [0.855242, 8.858607, 19.767669], [6.449977, 11.221532, 17.511423], [3.433357, 7.825809, 19.783466], [1.798564, 7.526868, 17.47533], [6.159613, 6.646559, 19.766432], [4.530526, 6.489388, 17.475281], [3.060123, 10.783664, 19.766154], [-0.06554, 2.829856, 17.487971], [5.804268, 9.610326, 19.68794], [4.085717, 9.368309, 17.511972], [1.190667, 5.967999, 15.140462], [6.839576, 8.291023, 12.856516], [3.911244, 4.893536, 15.140491], [2.229669, 4.650717, 12.820639], [8.1058, 11.425136, 15.143399], [6.421177, 11.177827, 12.858508], [3.485732, 7.800195, 15.153199], [1.815423, 7.554941, 12.844989], [6.21482, 6.704081, 15.151989], [4.544511, 6.458828, 12.843779], [1.609066, 3.081195, 15.13847], [-0.075557, 2.833887, 12.853579], [5.800575, 9.608305, 15.176339], [4.118999, 9.365486, 12.856487], [1.159049, 6.014785, 10.484555], [6.833692, 8.351283, 8.212099], [3.944527, 4.890713, 10.485006], [2.225975, 4.648697, 8.309038], [8.095783, 11.429166, 10.509007], [4.970121, 3.475358, 8.230824], [3.499718, 7.769634, 10.521697], [1.87063, 7.612464, 8.230546], [6.23168, 6.732154, 10.521648], [4.596886, 6.433213, 8.213512], [1.580266, 3.03749, 10.485555], [7.175001, 5.400415, 8.229309], [5.763454, 9.613237, 10.522724], [4.05388, 9.328853, 8.212898]]}}, {"cell": "Σ7(0001) twist boundary with one Ge", "site": "in place of one Ti, 0.2 Å from site 3, with like sites only 2.95 Å apart, 12 neighbours at 2.75–2.96 Å and the next at 4.11", "energy_from_the_grain_eV": -0.241, "k_mesh": [5, 5, 1], "energy_eV": -212164.53489020368, "stress_GPa": [[0.8343, 0.0703, -0.3985], [0.0703, 0.9008, 0.0982], [-0.3985, 0.0982, 0.2079]], "total_site_moment_bohr_magnetons": 0.0, "start_made_by": "relaxation in the learned potential PET-MAD", "start_angstrom": {"symbols": ["Ti", "Ti", "Ti", "Ti", "Ti", "Ti", "Ti", "Ti", "Ti", "Ti", "Ti", "Ti", "Ti", "Ti", "Ti", "Ti", "Ti", "Ti", "Ti", "Ti", "Ti", "Ti", "Ti", "Ti", "Ti", "Ti", "Ti", "Ti", "Ti", "Ti", "Ti", "Ti", "Ti", "Ti", "Ti", "Ti", "Ti", "Ti", "Ti", "Ti", "Ti", "Ti", "Ti", "Ti", "Ti", "Ti", "Ti", "Ti", "Ge", "Ti", "Ti", "Ti", "Ti", "Ti", "Ti", "Ti", "Ti", "Ti", "Ti", "Ti", "Ti", "Ti", "Ti", "Ti", "Ti", "Ti", "Ti", "Ti", "Ti", "Ti", "Ti", "Ti", "Ti", "Ti", "Ti", "Ti", "Ti", "Ti", "Ti", "Ti", "Ti", "Ti", "Ti", "Ti"], "cell": [[7.33775, 2.541871, 0.0], [1.46755, 7.625613, 0.0], [-0.807153, 4.109358, 27.962689]], "positions": [[0.110079, 4.476712, 22.102238], [5.958816, 6.21789, 24.474892], [1.636755, 7.078615, 22.143089], [0.150242, 6.14313, 24.453828], [3.035544, 9.508136, 22.203029], [1.509059, 8.711826, 24.44391], [2.929334, 4.397864, 22.304395], [2.984943, 11.228665, 24.502246], [4.505575, 7.020198, 22.180133], [3.015161, 6.206962, 24.454865], [6.087583, 9.600113, 22.333513], [4.456375, 8.725367, 24.440492], [7.364963, 12.22399, 22.181929], [5.960208, 11.316572, 24.48544], [0.065585, 4.496043, 26.821136], [8.17539, 9.710773, 1.164808], [1.527263, 7.045179, 26.821533], [0.852861, 2.084554, 1.157272], [2.990884, 9.562385, 26.830788], [2.324328, 4.629376, 1.185564], [4.457549, 12.122888, 26.832041], [3.785053, 7.166481, 1.170356], [4.465611, 7.031637, 26.816063], [3.784721, 2.086248, 1.157705], [5.932087, 9.571659, 26.798943], [5.262348, 4.630584, 1.156612], [7.4122, 12.129112, 26.827743], [6.720269, 7.161607, 1.147446], [2.277971, 7.996501, 3.495302], [8.076888, 9.687626, 5.781824], [2.303116, 2.893876, 3.529543], [0.844676, 2.039951, 5.808894], [3.811502, 5.504106, 3.541508], [2.304017, 4.627488, 5.711027], [5.236185, 8.025457, 3.508071], [3.71478, 7.266029, 5.794483], [5.21987, 2.960809, 3.505187], [5.296487, 9.703442, 5.824649], [6.724474, 5.460641, 3.484663], [5.265486, 4.682308, 5.828962], [8.146205, 8.025021, 3.520291], [6.65998, 7.109559, 5.751752], [1.068752, 5.93373, 19.706682], [6.766027, 8.334585, 17.490197], [3.770903, 4.991481, 19.827338], [2.119828, 4.606716, 17.47966], [0.707286, 8.923944, 19.70789], [6.291451, 11.256528, 17.573138], [3.312229, 7.830401, 19.837766], [1.711864, 7.593072, 17.52954], [6.069261, 6.75307, 19.696034], [4.346297, 6.534314, 17.54144], [2.901129, 10.776796, 19.762695], [-0.243348, 2.900956, 17.465137], [5.652664, 9.597983, 19.760111], [3.948478, 9.342593, 17.575969], [1.091402, 6.001314, 15.15272], [6.745145, 8.321676, 12.873523], [3.809377, 4.933508, 15.173681], [2.130213, 4.673649, 12.843829], [7.974881, 11.438419, 15.166558], [6.3218, 11.20792, 12.885615], [3.368385, 7.834784, 15.222985], [1.717789, 7.582049, 12.866862], [6.080341, 6.7542, 15.161618], [4.443054, 6.49193, 12.871355], [1.485693, 3.092906, 15.156721], [-0.180027, 2.862176, 12.873159], [5.667192, 9.663462, 15.204055], [4.016757, 9.389965, 12.880218], [1.075526, 6.04747, 10.493393], [6.758976, 8.360878, 8.204422], [3.85624, 4.916329, 10.509198], [2.150232, 4.67702, 8.320612], [8.024859, 11.45486, 10.524844], [4.89607, 3.503937, 8.285456], [3.420392, 7.793229, 10.539078], [1.819817, 7.647767, 8.231088], [6.158024, 6.752032, 10.531349], [4.540351, 6.43473, 8.2475], [1.505024, 3.067048, 10.505576], [7.127261, 5.410911, 8.21687], [5.687426, 9.62913, 10.549518], [4.005446, 9.357739, 8.231413]]}, "relaxed_by_dft_angstrom": {"symbols": ["Ti", "Ti", "Ti", "Ti", "Ti", "Ti", "Ti", "Ti", "Ti", "Ti", "Ti", "Ti", "Ti", "Ti", "Ti", "Ti", "Ti", "Ti", "Ti", "Ti", "Ti", "Ti", "Ti", "Ti", "Ti", "Ti", "Ti", "Ti", "Ti", "Ti", "Ti", "Ti", "Ti", "Ti", "Ti", "Ti", "Ti", "Ti", "Ti", "Ti", "Ti", "Ti", "Ti", "Ti", "Ti", "Ti", "Ti", "Ti", "Ge", "Ti", "Ti", "Ti", "Ti", "Ti", "Ti", "Ti", "Ti", "Ti", "Ti", "Ti", "Ti", "Ti", "Ti", "Ti", "Ti", "Ti", "Ti", "Ti", "Ti", "Ti", "Ti", "Ti", "Ti", "Ti", "Ti", "Ti", "Ti", "Ti", "Ti", "Ti", "Ti", "Ti", "Ti", "Ti"], "cell": [[7.33775, 2.541871, 0.0], [1.46755, 7.625613, 0.0], [-0.807153, 4.109358, 27.962689]], "positions": [[0.145585, 4.480633, 22.069817], [5.96642, 6.216355, 24.480138], [1.636651, 7.072548, 22.156426], [0.157631, 6.134702, 24.469138], [3.034017, 9.512829, 22.200739], [1.514752, 8.704952, 24.453768], [2.96977, 4.401607, 22.329768], [2.97635, 11.220957, 24.508159], [4.547583, 7.019813, 22.178268], [3.03369, 6.22457, 24.461012], [6.101583, 9.591923, 22.313937], [4.473186, 8.725953, 24.441401], [7.353661, 12.227544, 22.192385], [5.977076, 11.289932, 24.500557], [0.066802, 4.491502, 26.826631], [8.180181, 9.708707, 1.170143], [1.531413, 7.041382, 26.826153], [0.859005, 2.079292, 1.164185], [2.9976, 9.557239, 26.831968], [2.326291, 4.625512, 1.184907], [4.456722, 12.120393, 26.834376], [3.791004, 7.162932, 1.169294], [4.47452, 7.029867, 26.818916], [3.789168, 2.082382, 1.161165], [5.94415, 9.562889, 26.810338], [5.265581, 4.6253, 1.160571], [7.423209, 12.128336, 26.827972], [6.723142, 7.159663, 1.149267], [2.284094, 7.997005, 3.498871], [8.090026, 9.695183, 5.792086], [2.310451, 2.897976, 3.528689], [0.856237, 2.040105, 5.804288], [3.809374, 5.499523, 3.53649], [2.304182, 4.63146, 5.713575], [5.236856, 8.028669, 3.514522], [3.723883, 7.261354, 5.785062], [5.22656, 2.959031, 3.508034], [5.303827, 9.708602, 5.819208], [6.728909, 5.461839, 3.486334], [5.263316, 4.688387, 5.827271], [8.147169, 8.024112, 3.524256], [6.661696, 7.114144, 5.761206], [1.034844, 5.943156, 19.70352], [6.730457, 8.361053, 17.464725], [3.747612, 4.975239, 19.860388], [2.117626, 4.617569, 17.474316], [0.685997, 8.936142, 19.748513], [6.279376, 11.259317, 17.556136], [3.293133, 7.850679, 19.877108], [1.709885, 7.621196, 17.529176], [6.021316, 6.773021, 19.70741], [4.307604, 6.510247, 17.537749], [2.884324, 10.744755, 19.753014], [-0.237192, 2.907524, 17.463184], [5.641129, 9.610235, 19.755788], [3.974267, 9.336562, 17.548034], [1.089398, 6.005477, 15.158843], [6.74143, 8.314512, 12.868775], [3.80671, 4.928585, 15.167208], [2.130508, 4.676834, 12.845563], [7.975016, 11.437107, 15.1604], [6.323112, 11.209958, 12.863025], [3.369349, 7.828777, 15.198484], [1.713736, 7.581304, 12.870966], [6.071507, 6.751425, 15.171975], [4.444159, 6.493646, 12.869057], [1.485119, 3.091424, 15.155941], [-0.1801, 2.864266, 12.869201], [5.664966, 9.670767, 15.177983], [4.012056, 9.391692, 12.874016], [1.073811, 6.038493, 10.495591], [6.759673, 8.363165, 8.199933], [3.85169, 4.912119, 10.50257], [2.146541, 4.673683, 8.315581], [8.029414, 11.459988, 10.515261], [4.893718, 3.50868, 8.269172], [3.416785, 7.792469, 10.532536], [1.80571, 7.640227, 8.245394], [6.153136, 6.748072, 10.522663], [4.5258, 6.439599, 8.240996], [1.502269, 3.070904, 10.503571], [7.119563, 5.4143, 8.212996], [5.687469, 9.626277, 10.543807], [3.996644, 9.357038, 8.23312]]}}, {"cell": "Σ7(0001) twist boundary with one Ge", "site": "in place of one Ti, 0.1 Å from site 6, with like sites only 2.92 Å apart, 12 neighbours at 2.74–2.96 Å and the next at 4.15", "energy_from_the_grain_eV": -0.143, "k_mesh": [5, 5, 1], "energy_eV": -212164.43518060455, "stress_GPa": [[0.7309, 0.0015, -0.0479], [0.0015, 0.9224, 0.1708], [-0.0479, 0.1708, 0.3362]], "total_site_moment_bohr_magnetons": 0.0, "start_made_by": "relaxation in the learned potential PET-MAD", "start_angstrom": {"symbols": ["Ti", "Ti", "Ti", "Ti", "Ti", "Ti", "Ti", "Ge", "Ti", "Ti", "Ti", "Ti", "Ti", "Ti", "Ti", "Ti", "Ti", "Ti", "Ti", "Ti", "Ti", "Ti", "Ti", "Ti", "Ti", "Ti", "Ti", "Ti", "Ti", "Ti", "Ti", "Ti", "Ti", "Ti", "Ti", "Ti", "Ti", "Ti", "Ti", "Ti", "Ti", "Ti", "Ti", "Ti", "Ti", "Ti", "Ti", "Ti", "Ti", "Ti", "Ti", "Ti", "Ti", "Ti", "Ti", "Ti", "Ti", "Ti", "Ti", "Ti", "Ti", "Ti", "Ti", "Ti", "Ti", "Ti", "Ti", "Ti", "Ti", "Ti", "Ti", "Ti", "Ti", "Ti", "Ti", "Ti", "Ti", "Ti", "Ti", "Ti", "Ti", "Ti", "Ti", "Ti"], "cell": [[7.33775, 2.541871, 0.0], [1.46755, 7.625613, 0.0], [-0.807153, 4.109358, 27.962689]], "positions": [[0.045637, 4.361884, 22.214465], [5.862544, 6.11043, 24.498667], [1.546945, 7.123294, 22.199558], [0.082991, 6.134402, 24.475725], [2.956061, 9.520552, 22.278237], [1.394311, 8.751601, 24.506103], [2.807999, 4.427662, 22.315596], [2.912526, 11.231919, 24.516232], [4.416814, 6.922734, 22.202244], [2.887571, 6.210638, 24.503393], [5.944143, 9.457339, 22.274231], [4.424175, 8.704658, 24.483182], [7.192604, 12.100674, 22.216561], [5.825048, 11.202329, 24.48726], [0.011664, 4.432001, 26.778091], [8.110179, 9.709825, 1.153261], [1.464611, 7.077219, 26.853246], [0.79926, 2.051533, 1.154673], [2.926732, 9.587067, 26.787399], [2.252276, 4.625797, 1.183667], [4.33358, 12.088607, 26.789534], [3.713158, 7.148034, 1.112683], [4.385424, 7.010573, 26.800278], [3.735556, 2.054563, 1.149074], [5.900191, 9.499168, 26.831028], [5.174535, 4.604385, 1.146068], [7.255053, 12.08259, 26.859743], [6.633296, 7.131529, 1.149584], [2.224386, 7.982439, 3.478704], [8.0434, 9.690153, 5.784014], [2.252786, 2.877306, 3.522704], [0.806195, 2.022069, 5.804858], [3.748225, 5.487636, 3.520597], [2.247776, 4.612488, 5.698105], [5.178963, 8.004883, 3.494901], [3.668827, 7.23935, 5.762966], [5.168844, 2.948215, 3.492212], [5.266808, 9.691371, 5.80238], [6.67561, 5.445925, 3.485157], [5.213396, 4.687102, 5.803179], [8.079942, 8.014515, 3.516295], [6.603788, 7.100253, 5.770233], [1.117817, 5.949126, 19.794732], [6.82023, 8.335921, 17.515671], [3.909958, 5.027888, 19.833189], [2.218031, 4.700586, 17.512771], [0.83255, 8.946411, 19.776989], [6.410087, 11.31146, 17.531114], [3.402528, 7.893134, 19.828162], [1.755017, 7.590806, 17.499582], [6.121635, 6.77336, 19.727594], [4.476223, 6.55306, 17.475309], [3.001212, 10.849103, 19.891561], [-0.093898, 2.897322, 17.509999], [5.754377, 9.722962, 19.696734], [4.041738, 9.434857, 17.532226], [1.15986, 6.026485, 15.152973], [6.81199, 8.338309, 12.865836], [3.870487, 4.957657, 15.156434], [2.200191, 4.699224, 12.833254], [8.069839, 11.485488, 15.160178], [6.392997, 11.228727, 12.870172], [3.451594, 7.868057, 15.169077], [1.78493, 7.601524, 12.85482], [6.177832, 6.761983, 15.15883], [4.51513, 6.510029, 12.852245], [1.575644, 3.142642, 15.162287], [-0.103753, 2.88081, 12.866247], [5.762667, 9.674835, 15.185975], [4.088502, 9.415007, 12.866723], [1.136039, 6.056196, 10.486678], [6.813425, 8.370082, 8.203562], [3.922239, 4.929758, 10.489135], [2.208297, 4.685168, 8.30871], [8.078277, 11.465483, 10.514775], [4.95204, 3.498602, 8.250749], [3.476239, 7.807159, 10.523067], [1.860585, 7.645914, 8.216847], [6.211029, 6.768098, 10.525347], [4.588843, 6.458067, 8.214679], [1.561913, 3.083142, 10.49461], [7.171522, 5.421841, 8.230789], [5.74399, 9.647196, 10.533332], [4.039194, 9.364413, 8.225883]]}, "relaxed_by_dft_angstrom": {"symbols": ["Ti", "Ti", "Ti", "Ti", "Ti", "Ti", "Ti", "Ge", "Ti", "Ti", "Ti", "Ti", "Ti", "Ti", "Ti", "Ti", "Ti", "Ti", "Ti", "Ti", "Ti", "Ti", "Ti", "Ti", "Ti", "Ti", "Ti", "Ti", "Ti", "Ti", "Ti", "Ti", "Ti", "Ti", "Ti", "Ti", "Ti", "Ti", "Ti", "Ti", "Ti", "Ti", "Ti", "Ti", "Ti", "Ti", "Ti", "Ti", "Ti", "Ti", "Ti", "Ti", "Ti", "Ti", "Ti", "Ti", "Ti", "Ti", "Ti", "Ti", "Ti", "Ti", "Ti", "Ti", "Ti", "Ti", "Ti", "Ti", "Ti", "Ti", "Ti", "Ti", "Ti", "Ti", "Ti", "Ti", "Ti", "Ti", "Ti", "Ti", "Ti", "Ti", "Ti", "Ti"], "cell": [[7.33775, 2.541871, 0.0], [1.46755, 7.625613, 0.0], [-0.807153, 4.109358, 27.962689]], "positions": [[0.054416, 4.366664, 22.187292], [5.882503, 6.149691, 24.49676], [1.539338, 7.118588, 22.215251], [0.090573, 6.116708, 24.47972], [2.926224, 9.528185, 22.256], [1.39752, 8.763059, 24.506465], [2.789066, 4.414768, 22.265494], [2.907768, 11.228912, 24.510601], [4.410954, 6.916142, 22.174474], [2.908425, 6.17412, 24.498817], [5.928816, 9.466118, 22.284408], [4.387531, 8.714809, 24.483299], [7.174278, 12.114499, 22.205652], [5.797067, 11.205429, 24.48534], [0.029559, 4.43777, 26.78979], [8.115722, 9.706975, 1.148273], [1.46009, 7.071638, 26.862946], [0.79672, 2.046387, 1.155824], [2.902147, 9.599521, 26.807329], [2.251946, 4.620101, 1.180306], [4.324115, 12.061539, 26.798161], [3.714082, 7.146214, 1.14807], [4.38406, 7.012213, 26.802494], [3.734653, 2.04715, 1.143547], [5.896548, 9.496948, 26.830351], [5.17081, 4.603954, 1.141789], [7.251279, 12.084257, 26.850853], [6.635733, 7.131438, 1.145192], [2.222165, 7.980275, 3.484017], [8.046856, 9.684279, 5.788446], [2.255234, 2.873391, 3.524834], [0.810171, 2.019248, 5.807903], [3.751062, 5.480883, 3.527027], [2.249959, 4.611906, 5.702141], [5.18555, 8.011245, 3.503368], [3.677184, 7.241339, 5.768863], [5.170636, 2.946349, 3.498693], [5.269522, 9.692462, 5.799402], [6.673527, 5.445878, 3.485482], [5.215605, 4.682238, 5.807232], [8.086206, 8.014504, 3.514731], [6.61002, 7.097185, 5.771055], [1.12913, 5.954042, 19.809054], [6.826969, 8.333636, 17.517102], [3.925685, 5.03145, 19.843106], [2.22133, 4.703792, 17.517809], [0.834137, 8.939274, 19.784762], [6.413795, 11.312318, 17.529817], [3.407358, 7.893036, 19.801878], [1.755165, 7.589993, 17.50246], [6.12045, 6.75542, 19.733859], [4.480532, 6.552635, 17.468641], [3.019536, 10.847781, 19.866677], [-0.075846, 2.887561, 17.514639], [5.761522, 9.715894, 19.70483], [4.055169, 9.441545, 17.53369], [1.165198, 6.02463, 15.158704], [6.813601, 8.336882, 12.866292], [3.870184, 4.950517, 15.158029], [2.20056, 4.702051, 12.837631], [8.07103, 11.482132, 15.160268], [6.394927, 11.23006, 12.869894], [3.451137, 7.868018, 15.165532], [1.785607, 7.602172, 12.856128], [6.181288, 6.757877, 15.163384], [4.517915, 6.513242, 12.853682], [1.578832, 3.140855, 15.164694], [-0.102499, 2.883017, 12.866867], [5.766487, 9.672846, 15.185087], [4.089418, 9.417866, 12.868108], [1.134902, 6.057457, 10.488857], [6.809133, 8.378129, 8.19861], [3.919013, 4.932126, 10.491172], [2.2042, 4.690198, 8.308561], [8.081284, 11.468898, 10.510928], [4.951072, 3.511134, 8.252017], [3.472788, 7.810722, 10.5218], [1.853983, 7.653355, 8.219584], [6.208173, 6.771103, 10.522917], [4.57987, 6.464831, 8.216319], [1.559798, 3.087461, 10.497065], [7.167299, 5.43047, 8.228226], [5.743657, 9.649427, 10.533293], [4.033442, 9.373774, 8.225273]]}}, {"cell": "Σ7(0001) twist boundary with one Ge", "site": "in place of one Ti, 0.0 Å from site 7, with like sites only 2.84 Å apart, 12 neighbours at 2.81–2.92 Å and the next at 4.16", "energy_from_the_grain_eV": -0.108, "k_mesh": [5, 5, 1], "energy_eV": -212164.3996282222, "stress_GPa": [[0.849, 0.0142, 0.0441], [0.0142, 0.8067, 0.0175], [0.0441, 0.0175, 0.3191]], "total_site_moment_bohr_magnetons": 0.0, "start_made_by": "relaxation in the learned potential PET-MAD", "start_angstrom": {"symbols": ["Ti", "Ti", "Ti", "Ti", "Ti", "Ti", "Ti", "Ti", "Ti", "Ti", "Ti", "Ti", "Ti", "Ti", "Ti", "Ti", "Ge", "Ti", "Ti", "Ti", "Ti", "Ti", "Ti", "Ti", "Ti", "Ti", "Ti", "Ti", "Ti", "Ti", "Ti", "Ti", "Ti", "Ti", "Ti", "Ti", "Ti", "Ti", "Ti", "Ti", "Ti", "Ti", "Ti", "Ti", "Ti", "Ti", "Ti", "Ti", "Ti", "Ti", "Ti", "Ti", "Ti", "Ti", "Ti", "Ti", "Ti", "Ti", "Ti", "Ti", "Ti", "Ti", "Ti", "Ti", "Ti", "Ti", "Ti", "Ti", "Ti", "Ti", "Ti", "Ti", "Ti", "Ti", "Ti", "Ti", "Ti", "Ti", "Ti", "Ti", "Ti", "Ti", "Ti", "Ti"], "cell": [[7.33775, 2.541871, 0.0], [1.46755, 7.625613, 0.0], [-0.807153, 4.109358, 27.962689]], "positions": [[-0.017658, 4.561741, 22.240009], [5.82509, 6.256304, 24.544953], [1.427131, 7.139524, 22.303236], [-0.001571, 6.231308, 24.532042], [2.8278, 9.542622, 22.213434], [1.353264, 8.756089, 24.564771], [2.756089, 4.563551, 22.220134], [2.865998, 11.23506, 24.498376], [4.364744, 6.982285, 22.244569], [2.838227, 6.287979, 24.553529], [5.810589, 9.646584, 22.30693], [4.364678, 8.773176, 24.459769], [7.24981, 12.235464, 22.220188], [5.762193, 11.418273, 24.46182], [-0.011193, 4.515055, 26.835157], [8.065555, 9.748657, 1.148314], [1.391175, 7.098544, 26.842441], [0.781451, 2.129434, 1.112873], [2.892065, 9.571937, 26.841432], [2.194031, 4.628284, 1.144914], [4.275379, 12.169142, 26.838858], [3.656574, 7.147773, 1.190736], [4.33974, 7.145352, 26.830759], [3.643178, 2.165667, 1.110087], [5.818456, 9.682664, 26.809506], [5.214298, 4.690481, 1.181804], [7.214635, 12.150023, 26.844208], [6.564275, 7.249304, 1.179041], [2.173575, 8.038915, 3.47315], [8.021046, 9.733468, 5.793345], [2.214134, 2.927411, 3.469598], [0.797186, 2.052342, 5.783529], [3.710921, 5.5119, 3.521095], [2.215583, 4.648477, 5.68969], [5.133727, 8.061073, 3.495567], [3.643935, 7.266072, 5.778111], [5.138409, 2.974731, 3.476461], [5.23432, 9.733322, 5.767991], [6.657156, 5.508077, 3.484084], [5.190222, 4.714133, 5.797216], [8.06067, 8.071663, 3.513463], [6.566062, 7.127806, 5.781258], [1.23137, 5.896816, 19.828291], [6.895417, 8.220284, 17.532751], [4.002752, 4.901568, 19.796168], [2.28351, 4.631791, 17.488455], [0.878274, 8.840464, 19.799139], [6.467414, 11.200017, 17.523693], [3.45908, 7.807616, 19.78903], [1.81506, 7.508897, 17.498646], [6.185416, 6.614498, 19.796919], [4.550585, 6.473407, 17.492253], [3.090956, 10.75916, 19.765511], [-0.051744, 2.807199, 17.504438], [5.83338, 9.580747, 19.699733], [4.106138, 9.350593, 17.52344], [1.207046, 5.954827, 15.153216], [6.85071, 8.279214, 12.863474], [3.927701, 4.879328, 15.149234], [2.240259, 4.638189, 12.826123], [8.12252, 11.410817, 15.152482], [6.43218, 11.166649, 12.864039], [3.49991, 7.786178, 15.160935], [1.826077, 7.54247, 12.852499], [6.231449, 6.690655, 15.163144], [4.554947, 6.447547, 12.849584], [1.625751, 3.068714, 15.145779], [-0.06396, 2.821025, 12.858614], [5.817882, 9.592554, 15.184825], [4.129522, 9.354101, 12.861188], [1.168314, 6.004746, 10.485882], [6.840899, 8.343933, 8.215056], [3.950829, 4.883586, 10.4841], [2.232467, 4.641593, 8.301108], [8.103249, 11.420276, 10.508337], [4.974568, 3.466389, 8.225772], [3.508136, 7.763221, 10.521887], [1.873969, 7.603184, 8.232706], [6.239206, 6.723136, 10.523665], [4.603262, 6.427094, 8.205607], [1.58808, 3.029942, 10.482169], [7.177567, 5.394336, 8.22175], [5.771049, 9.604882, 10.522249], [4.058731, 9.32129, 8.202587]]}, "relaxed_by_dft_angstrom": {"symbols": ["Ti", "Ti", "Ti", "Ti", "Ti", "Ti", "Ti", "Ti", "Ti", "Ti", "Ti", "Ti", "Ti", "Ti", "Ti", "Ti", "Ge", "Ti", "Ti", "Ti", "Ti", "Ti", "Ti", "Ti", "Ti", "Ti", "Ti", "Ti", "Ti", "Ti", "Ti", "Ti", "Ti", "Ti", "Ti", "Ti", "Ti", "Ti", "Ti", "Ti", "Ti", "Ti", "Ti", "Ti", "Ti", "Ti", "Ti", "Ti", "Ti", "Ti", "Ti", "Ti", "Ti", "Ti", "Ti", "Ti", "Ti", "Ti", "Ti", "Ti", "Ti", "Ti", "Ti", "Ti", "Ti", "Ti", "Ti", "Ti", "Ti", "Ti", "Ti", "Ti", "Ti", "Ti", "Ti", "Ti", "Ti", "Ti", "Ti", "Ti", "Ti", "Ti", "Ti", "Ti"], "cell": [[7.33775, 2.541871, 0.0], [1.46755, 7.625613, 0.0], [-0.807153, 4.109358, 27.962689]], "positions": [[-0.006124, 4.550272, 22.220489], [5.831294, 6.243403, 24.535867], [1.454088, 7.155044, 22.223852], [0.021903, 6.220852, 24.505058], [2.840167, 9.537832, 22.228489], [1.350595, 8.721824, 24.536839], [2.766077, 4.555378, 22.245839], [2.853448, 11.223, 24.501438], [4.38192, 6.983162, 22.245724], [2.829206, 6.292748, 24.523631], [5.820244, 9.643217, 22.306684], [4.382858, 8.765083, 24.462249], [7.256326, 12.223843, 22.214854], [5.759433, 11.408728, 24.469622], [-0.024934, 4.539755, 26.845545], [8.069971, 9.7395, 1.1628], [1.393136, 7.075653, 26.810222], [0.791049, 2.148157, 1.131183], [2.874036, 9.53746, 26.835518], [2.211773, 4.594962, 1.157859], [4.269479, 12.183566, 26.835819], [3.653901, 7.142759, 1.183885], [4.316661, 7.099684, 26.840464], [3.622597, 2.145276, 1.131203], [5.84629, 9.662214, 26.811636], [5.212163, 4.678499, 1.174717], [7.260307, 12.125344, 26.85202], [6.562894, 7.242899, 1.175947], [2.175248, 8.052892, 3.482299], [8.015342, 9.739542, 5.806482], [2.221093, 2.931393, 3.505354], [0.787753, 2.062954, 5.791641], [3.699373, 5.516951, 3.51832], [2.212486, 4.661415, 5.708108], [5.137389, 8.063027, 3.50085], [3.641143, 7.276133, 5.77429], [5.128681, 2.968586, 3.478663], [5.228153, 9.736634, 5.773311], [6.654727, 5.506593, 3.482156], [5.178201, 4.720742, 5.788046], [8.073894, 8.063994, 3.515915], [6.565827, 7.134271, 5.774934], [1.210231, 5.898553, 19.798403], [6.881661, 8.239129, 17.522198], [3.986175, 4.921302, 19.813039], [2.280801, 4.634879, 17.491188], [0.860967, 8.859328, 19.783209], [6.463098, 11.214312, 17.522624], [3.447093, 7.815903, 19.805572], [1.810298, 7.521523, 17.493192], [6.170477, 6.642272, 19.783652], [4.539945, 6.479024, 17.49497], [3.068639, 10.776703, 19.787511], [-0.05078, 2.824444, 17.506544], [5.824052, 9.606051, 19.70428], [4.098619, 9.359145, 17.529641], [1.204018, 5.959267, 15.15145], [6.851331, 8.280039, 12.861929], [3.924388, 4.884514, 15.15073], [2.243118, 4.639265, 12.828381], [8.119484, 11.41523, 15.154466], [6.434895, 11.16792, 12.86318], [3.499084, 7.790169, 15.166226], [1.82967, 7.545925, 12.852648], [6.225942, 6.694464, 15.162772], [4.556274, 6.449381, 12.849928], [1.621801, 3.071963, 15.148884], [-0.06388, 2.825146, 12.859407], [5.812808, 9.600366, 15.18471], [4.131942, 9.355267, 12.862707], [1.173545, 6.002483, 10.490755], [6.850369, 8.340641, 8.213686], [3.956047, 4.881318, 10.486796], [2.238439, 4.636515, 8.307764], [8.106055, 11.419132, 10.50573], [4.982956, 3.468693, 8.221604], [3.512939, 7.760259, 10.523257], [1.876769, 7.598442, 8.235166], [6.241759, 6.721048, 10.520302], [4.603917, 6.425878, 8.203202], [1.590252, 3.027831, 10.487225], [7.184757, 5.389204, 8.228147], [5.776512, 9.606254, 10.519762], [4.066342, 9.320175, 8.208263]]}}], "run_times": ["r²SCAN lattice constants in the DFT code (2 atoms): 86 s on 16 vCPUs (Intel Xeon).", "r²SCAN equation of state in the DFT code (2 atoms): 23 s on 16 vCPUs (Intel Xeon).", "vibrations with the learned potential PET-MAD (96 atoms): 45 s on 16 vCPUs (AMD EPYC).", "search for sites, and vibrations, with the learned potential PET-MAD, 4 runs (84 to 112 atoms): 92 to 520 s each on 16 vCPUs (AMD EPYC).", "r²SCAN relaxation, 15 runs (84 to 113 atoms): 31 to 1,162 s each on 16 vCPUs (AMD EPYC, Intel Xeon).", "search for the boundary's structure with the learned potential PET-MAD, 3 runs (84 to 112 atoms): 113 to 236 s each on 16 vCPUs (AMD EPYC, Intel Xeon)."]}